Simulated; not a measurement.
{"material": "ScAg₄ on H-terminated diamond(001)", "family": "contacts to diamond", "design": {"semiconductor": "diamond", "face": "(001)", "contact": "ScAg4", "termination": "H"}, "name": "ScAg₄ on H-terminated diamond(001)", "semiconductor": "diamond", "semiconductor_face": "(001)", "contact": "ScAg4", "contact_structure": "relaxed from COD 2105374", "contact_space_group": "I4/m", "spin": "none, so any magnetic order is left out", "terminating_element": "H", "segregated_element": null, "method": "Periodic cells of alternating semiconductor and contact, each with two interfaces and its own orientation of the contact, which takes the strain. The learned potential PET-MAD chose each cell's endings and arrangement. Our DFT code then relaxed all but the semiconductor's middle in r²SCAN (PAW, 480 eV). The shape in which cells 3 and 4 was searched couldn't hold the diamond's dimers in straight rows, so after its relaxation it was doubled, its dimers were aligned, and the potential and then r²SCAN relaxed it again, on the same k-points. A barrier joins r²SCAN's Fermi level to the bulk's HSE06 band edges through the electrostatic potential in that middle, with spin–orbit coupling in the valence edge. It and the interface energy are means of the cell's two interfaces. The interface energy is against the bulk semiconductor and the strained contact, whose strain energy is the learned potential's, at the chemical potentials given, which are in the middle of any range that is left free, and against the pure element for any added atoms. That with no reservoir has each cell at the potentials that favour it least, of those that the two crystals allow. A relaxation has settled once its forces are under 0.12 eV/Å and the next step promises under 0.03 eV, or once they are under 0.35 eV/Å and two steps have gained under 0.03 eV.", "check_against_measurements": {"summary": "This method failed its comparison with measurements on such contacts. Against published hole barriers of 38 contacts on bare or terminated diamond, it was 0.62 eV off (root mean square), and 0.31 eV too high on average. The difference between two contacts or terminations was 0.66 eV off, which ties with the 0.67 eV of predicting none. Compounds and interface energies are unchecked. That comparison came before terminated faces were made to keep their order, and a rerun of most of those cases was no better. The calculated gap is 5.30 eV, against a measured 5.47 (as quoted by Baumann and Nemanich, Journal of Applied Physics 83, 2072, 1998). So these values are this method's, and aren't known to be a real contact's.", "properties": {}}, "notes": ["every interface is clean and at 0 K; the search lets the outer 3 to 4 Å of each crystal mix, which for a reactive metal can take up most or all of the contact, as that may be only 11 Å thick", "the search is short and can miss the lowest arrangement, and the barriers have no image lowering or band bending", "the k-mesh is shifted to leave out the zone's centre, so states at a band's very edge aren't sampled; a negative barrier means that the Fermi level lies in the band, and its size is rough", "VASP supplied the band edges' small steps from the k-mesh to the true extrema, and the spin–orbit shift", "each face has one terminating atom for each of its outer atoms, and the search favoured arrangements that keep that layer on it under the contact"], "caution": "Some of these results are doubtful; see the notes after them.", "electron_barrier_eV": 4.59, "hole_barrier_eV": 0.71, "hse06_band_gap_eV": 5.3, "interface_energy_J_per_m2": 1.34, "interface_energy_with_no_reservoir_J_per_m2": 1.43, "values_are": "means over the cells", "cells_without_a_result": 0, "barrier_standard_error_eV": 0.07, "barrier_standard_error_is": "from the 0.14 eV by which such a contact's cells usually scatter", "chemical_potentials_against_the_elements_eV": {"C": 0.0, "Sc": -0.49, "Ag": -0.12}, "cells": [{"contact_face": "(101)", "contact_strains_percent": [4.2, -5.0], "area_angstrom2": 50.7, "formula": "C160H16Ag32Sc6", "electron_barrier_eV": 4.55, "hole_barrier_eV": 0.75, "interface_energy_J_per_m2": 1.31, "k_mesh": [6, 4, 1], "largest_force_eV_per_angstrom": 0.149, "relaxation_settled": true, "thickest_mixed_layer_angstrom": 0.0, "contact_atoms": 38, "contact_atoms_over_3.6_angstrom_from_the_semiconductors": 34, "structure_from_the_learned_potential": {"lattice_angstrom": [[-5.035, 0.0, 0.0], [-2.518, -10.071, 0.0], [1.329, 2.754, 35.583]], "species": ["Sc", "Sc", "Ag", "Ag", "Ag", "Ag", "Ag", "Ag", "Ag", "Ag", "H", "H", "H", "H", "H", "H", "H", "H", "C", "C", "C", "C", "C", "C", "C", "C", "C", "C", "C", "C", "C", "C", "C", "C", "C", "C", "C", "C", "C", "C", "C", "C", "C", "C", "C", "C", "C", "C", "C", "C", "C", "C", "C", "C", "C", "C", "C", "C", "C", "C", "C", "C", "C", "C", "C", "C", "C", "C", "C", "C", "C", "C", "C", "C", "C", "C", "C", "C", "C", "C", "C", "C", "C", "C", "C", "C", "C", "C", "C", "C", "C", "C", "C", "C", "C", "C", "C", "C", "C", "C", "C", "C", "C", "C", "C", "C", "C", "C", "C", "C", "C", "C", "C", "C", "C", "C", "C", "C", "C", "C", "C", "C", "C", "C", "C", "C", "C", "C", "C", "C", "C", "C", "C", "C", "C", "C", "C", "C", "C", "C", "C", "C", "C", "C", "C", "C", "C", "C", "C", "C", "C", "C", "C", "C", "C", "C", "C", "C", "C", "C", "C", "C", "C", "C", "C", "C", "C", "C", "C", "C", "C", "C", "C", "C", "C", "C", "C", "C", "H", "H", "H", "H", "H", "H", "H", "H", "Ag", "Ag", "Ag", "Ag", "Ag", "Ag", "Ag", "Ag", "Sc", "Sc", "Ag", "Ag", "Ag", "Ag", "Ag", "Ag", "Ag", "Ag", "Sc", "Sc", "Ag", "Ag", "Ag", "Ag", "Ag", "Ag", "Ag", "Ag"], "cartesian_positions_angstrom": [[-4.386, -0.874, -13.827], [-5.631, -5.912, -13.823], [-2.514, -8.142, -13.056], [-1.272, -3.117, -13.042], [-1.839, -0.439, -12.331], [-3.084, -5.465, -12.331], [-5.0, -7.766, -11.72], [-3.773, -2.719, -11.718], [-4.342, 0.03, -11.144], [-5.576, -5.024, -11.135], [-3.776, -7.572, -8.949], [-3.783, -10.048, -8.949], [-1.242, -2.54, -8.952], [-3.769, -2.543, -8.944], [-1.26, -5.026, -8.934], [-6.282, -10.062, -8.929], [-3.764, -5.02, -8.95], [-6.286, -7.57, -8.938], [-3.775, -8.002, -7.942], [-3.775, -9.616, -7.943], [-1.246, -2.968, -7.945], [-3.765, -2.972, -7.936], [-1.255, -4.582, -7.924], [-6.289, -9.615, -7.92], [-6.29, -8.004, -7.933], [-3.767, -4.587, -7.944], [-5.03, -7.644, -7.127], [-2.519, -9.979, -7.133], [-5.025, -4.942, -7.13], [-2.517, -7.643, -7.131], [-5.026, -9.983, -7.128], [-2.504, -2.61, -7.134], [-2.515, -4.944, -7.124], [-5.025, -2.608, -7.13], [-2.514, -1.263, -6.312], [-5.035, -6.293, -6.311], [-2.514, -6.296, -6.31], [-5.027, -1.256, -6.315], [-2.515, -8.811, -6.146], [-5.032, -8.812, -6.144], [-5.029, -3.775, -6.143], [-2.509, -3.771, -6.142], [-6.292, -6.291, -5.384], [-1.251, -1.26, -5.391], [-3.774, -6.294, -5.389], [-3.772, -1.262, -5.383], [-3.773, -8.812, -5.295], [-3.769, -3.776, -5.294], [-6.292, -8.812, -5.295], [-1.252, -3.774, -5.288], [-1.257, -0.01, -4.452], [-3.777, -5.043, -4.45], [-3.779, -0.007, -4.45], [-3.778, -7.544, -4.451], [-3.776, -2.512, -4.447], [-6.293, -7.545, -4.451], [-1.26, -2.503, -4.447], [-6.294, -5.043, -4.446], [-5.036, -10.071, -3.561], [-5.036, -7.553, -3.561], [-5.036, -5.036, -3.561], [-2.518, -10.071, -3.561], [-2.518, -7.553, -3.561], [-2.518, -5.036, -3.561], [-2.518, -2.518, -3.561], [-5.036, -2.518, -3.561], [-5.036, -8.812, -2.67], [-5.036, -6.294, -2.67], [-5.036, -3.777, -2.67], [-2.518, -8.812, -2.67], [-2.518, -6.294, -2.67], [-2.518, -3.777, -2.67], [-2.518, -1.259, -2.67], [-5.036, -1.259, -2.67], [-1.259, -1.259, -1.78], [-3.777, -8.812, -1.78], [-3.777, -6.294, -1.78], [-3.777, -1.259, -1.78], [-6.294, -8.812, -1.78], [-6.294, -6.294, -1.78], [-1.259, -3.777, -1.78], [-3.777, -3.777, -1.78], [-3.777, -10.071, -0.89], [-3.777, -7.553, -0.89], [-3.777, -5.036, -0.89], [-3.777, 0.0, -0.89], [-6.294, -7.553, -0.89], [-6.294, -5.036, -0.89], [-1.259, -2.518, -0.89], [-3.777, -2.518, -0.89], [-5.036, -2.518, 0.0], [-2.518, -10.071, 0.0], [-2.518, -7.553, 0.0], [-2.518, -2.518, 0.0], [-5.036, -10.071, 0.0], [-5.036, -7.553, 0.0], [-5.036, -5.036, 0.0], [-2.518, -5.036, 0.0], [-5.036, -1.259, 0.89], [-2.518, -8.812, 0.89], [-2.518, -6.294, 0.89], [-2.518, -1.259, 0.89], [-5.036, -8.812, 0.89], [-5.036, -6.294, 0.89], [-5.036, -3.777, 0.89], [-2.518, -3.777, 0.89], [-3.777, -3.777, 1.78], [-3.777, -1.259, 1.78], [-6.294, -8.812, 1.78], [-1.259, -3.777, 1.78], [-1.259, -1.259, 1.78], [-3.777, -8.812, 1.78], [-3.777, -6.294, 1.78], [-6.294, -6.294, 1.78], [-3.777, -2.518, 2.67], [-6.294, -10.071, 2.67], [-6.294, -7.553, 2.67], [-1.259, -2.518, 2.67], [-3.777, -10.071, 2.67], [-3.777, -7.553, 2.67], [-3.777, -5.036, 2.67], [-1.259, -5.036, 2.67], [-2.518, -5.036, 3.561], [-2.518, -2.518, 3.561], [-5.036, -10.071, 3.561], [-5.036, -5.036, 3.561], [-5.036, -2.518, 3.561], [-2.518, -10.071, 3.561], [-2.518, -7.553, 3.561], [-5.036, -7.553, 3.561], [-5.033, -3.79, 4.453], [-5.037, -1.246, 4.45], [-5.038, -8.826, 4.451], [-2.518, -3.79, 4.45], [-2.513, -6.281, 4.449], [-2.52, -8.825, 4.448], [-2.52, -1.246, 4.45], [-5.03, -6.281, 4.447], [-3.774, -3.79, 5.344], [-3.778, -8.826, 5.338], [-3.772, -6.28, 5.338], [-3.779, -1.242, 5.337], [-1.26, -3.793, 5.341], [-6.298, -8.829, 5.34], [-6.288, -6.283, 5.336], [-1.26, -1.25, 5.336], [-3.773, -7.554, 6.178], [-6.289, -7.556, 6.179], [-1.26, -2.521, 6.179], [-3.777, -2.514, 6.178], [-3.772, -5.037, 6.285], [-1.256, -5.04, 6.282], [-1.261, -0.004, 6.277], [-6.294, -10.072, 6.286], [-5.031, -7.551, 7.031], [-5.036, -2.517, 7.03], [-2.515, -7.551, 7.028], [-2.519, -2.516, 7.029], [-2.513, -5.032, 7.208], [-2.522, -10.069, 7.205], [-5.034, -5.037, 7.21], [-2.516, 0.005, 7.208], [-5.031, -6.386, 8.021], [-5.031, -3.684, 8.016], [-5.033, -8.716, 8.02], [-2.521, -1.347, 8.015], [-2.515, -6.384, 8.016], [-2.515, -3.68, 8.016], [-2.512, -8.716, 8.016], [-5.033, -1.349, 8.015], [-3.771, -6.747, 8.827], [-3.771, -8.361, 8.826], [-3.772, -3.322, 8.827], [-6.292, -6.741, 8.822], [-1.259, -1.711, 8.81], [-1.254, -3.324, 8.825], [-3.776, -1.705, 8.83], [-6.292, -8.355, 8.831], [-3.771, -3.757, 9.831], [-3.771, -8.788, 9.836], [-3.775, -6.312, 9.832], [-1.257, -3.753, 9.83], [-6.286, -6.298, 9.832], [-3.77, -1.276, 9.837], [-1.265, -1.271, 9.823], [-6.295, -8.781, 9.839], [-1.976, -6.299, 12.022], [-0.699, -1.278, 12.028], [-3.789, -8.604, 12.608], [-2.552, -3.561, 12.61], [-3.2, -0.816, 13.217], [-4.467, -5.857, 13.219], [-6.288, -8.209, 13.931], [-5.041, -3.18, 13.94], [-1.915, -5.417, 14.715], [-0.648, -0.383, 14.717], [-3.78, -7.674, 15.397], [-2.528, -2.635, 15.4], [-5.663, -9.967, 16.117], [-4.408, -4.936, 16.119], [-6.278, -7.277, 16.81], [-5.024, -2.244, 16.815], [-3.128, -9.565, 17.529], [-1.87, -4.527, 17.528], [-2.486, -1.767, 18.236], [-3.738, -6.807, 18.235], [-5.617, -9.078, 18.947], [-4.353, -4.044, 18.948], [-4.985, -1.298, 19.664], [-6.239, -6.33, 19.659], [-3.081, -8.678, 20.356], [-1.816, -3.636, 20.353], [-2.449, -0.896, 21.076], [-3.699, -5.936, 21.072]]}, "structure_relaxed_in_r2scan": {"lattice_angstrom": [[-5.035, 0.0, 0.0], [-2.518, -10.071, 0.0], [1.367, 2.797, 35.587]], "species": ["Sc", "Sc", "Ag", "Ag", "Ag", "Ag", "Ag", "Ag", "Ag", "Ag", "H", "H", "H", "H", "H", "H", "H", "H", "C", "C", "C", "C", "C", "C", "C", "C", "C", "C", "C", "C", "C", "C", "C", "C", "C", "C", "C", "C", "C", "C", "C", "C", "C", "C", "C", "C", "C", "C", "C", "C", "C", "C", "C", "C", "C", "C", "C", "C", "C", "C", "C", "C", "C", "C", "C", "C", "C", "C", "C", "C", "C", "C", "C", "C", "C", "C", "C", "C", "C", "C", "C", "C", "C", "C", "C", "C", "C", "C", "C", "C", "C", "C", "C", "C", "C", "C", "C", "C", "C", "C", "C", "C", "C", "C", "C", "C", "C", "C", "C", "C", "C", "C", "C", "C", "C", "C", "C", "C", "C", "C", "C", "C", "C", "C", "C", "C", "C", "C", "C", "C", "C", "C", "C", "C", "C", "C", "C", "C", "C", "C", "C", "C", "C", "C", "C", "C", "C", "C", "C", "C", "C", "C", "C", "C", "C", "C", "C", "C", "C", "C", "C", "C", "C", "C", "C", "C", "C", "C", "C", "C", "C", "C", "C", "C", "C", "C", "C", "C", "H", "H", "H", "H", "H", "H", "H", "H", "Ag", "Ag", "Ag", "Ag", "Ag", "Ag", "Ag", "Ag", "Sc", "Sc", "Ag", "Ag", "Ag", "Ag", "Ag", "Ag", "Ag", "Ag", "Sc", "Sc", "Ag", "Ag", "Ag", "Ag", "Ag", "Ag", "Ag", "Ag"], "cartesian_positions_angstrom": [[-4.384, -0.886, -13.881], [-5.636, -5.923, -13.879], [-2.517, -8.174, -13.07], [-1.266, -3.142, -13.067], [-1.846, -0.458, -12.372], [-3.1, -5.491, -12.372], [-5.003, -7.792, -11.764], [-3.754, -2.756, -11.762], [-4.348, -0.042, -11.173], [-5.598, -5.082, -11.17], [-3.78, -7.58, -8.959], [-3.777, -10.048, -8.959], [-1.259, -2.546, -8.956], [-3.774, -2.542, -8.957], [-1.267, -5.027, -8.947], [-6.289, -10.062, -8.947], [-3.775, -5.014, -8.954], [-6.293, -7.58, -8.96], [-3.779, -8.002, -7.948], [-3.779, -9.625, -7.948], [-1.256, -2.966, -7.945], [-3.776, -2.966, -7.945], [-1.26, -4.586, -7.937], [-6.294, -9.62, -7.936], [-6.295, -7.999, -7.946], [-3.778, -4.588, -7.944], [-5.036, -7.642, -7.136], [-2.52, -9.981, -7.134], [-5.036, -4.948, -7.136], [-2.52, -7.645, -7.137], [-5.035, -9.984, -7.132], [-2.516, -2.607, -7.138], [-2.52, -4.948, -7.134], [-5.033, -2.606, -7.136], [-2.517, -1.261, -6.322], [-5.036, -6.294, -6.324], [-2.518, -6.296, -6.326], [-5.034, -1.259, -6.324], [-2.518, -8.811, -6.143], [-5.036, -8.812, -6.145], [-5.035, -3.776, -6.147], [-2.518, -3.776, -6.146], [-6.296, -6.298, -5.395], [-1.257, -1.256, -5.396], [-3.777, -6.297, -5.396], [-3.776, -1.257, -5.395], [-3.778, -8.813, -5.295], [-3.777, -3.778, -5.297], [-6.294, -8.811, -5.294], [-1.258, -3.776, -5.297], [-1.259, -0.008, -4.45], [-3.776, -5.045, -4.452], [-3.776, -0.008, -4.45], [-3.776, -7.546, -4.45], [-3.777, -2.51, -4.453], [-6.295, -7.546, -4.449], [-1.259, -2.508, -4.453], [-6.295, -5.044, -4.454], [-5.036, -10.071, -3.561], [-5.036, -7.553, -3.561], [-5.036, -5.036, -3.561], [-2.518, -10.071, -3.561], [-2.518, -7.553, -3.561], [-2.518, -5.036, -3.561], [-2.518, -2.518, -3.561], [-5.036, -2.518, -3.561], [-5.036, -8.812, -2.67], [-5.036, -6.294, -2.67], [-5.036, -3.777, -2.67], [-2.518, -8.812, -2.67], [-2.518, -6.294, -2.67], [-2.518, -3.777, -2.67], [-2.518, -1.259, -2.67], [-5.036, -1.259, -2.67], [-1.259, -1.259, -1.78], [-3.777, -8.812, -1.78], [-3.777, -6.294, -1.78], [-3.777, -1.259, -1.78], [-6.294, -8.812, -1.78], [-6.294, -6.294, -1.78], [-1.259, -3.777, -1.78], [-3.777, -3.777, -1.78], [-3.777, -10.071, -0.89], [-3.777, -7.553, -0.89], [-3.777, -5.036, -0.89], [-3.777, 0.0, -0.89], [-6.294, -7.553, -0.89], [-6.294, -5.036, -0.89], [-1.259, -2.518, -0.89], [-3.777, -2.518, -0.89], [-5.036, -2.518, 0.0], [-2.518, -10.071, 0.0], [-2.518, -7.553, 0.0], [-2.518, -2.518, 0.0], [-5.036, -10.071, 0.0], [-5.036, -7.553, 0.0], [-5.036, -5.036, 0.0], [-2.518, -5.036, 0.0], [-5.036, -1.259, 0.89], [-2.518, -8.812, 0.89], [-2.518, -6.294, 0.89], [-2.518, -1.259, 0.89], [-5.036, -8.812, 0.89], [-5.036, -6.294, 0.89], [-5.036, -3.777, 0.89], [-2.518, -3.777, 0.89], [-3.777, -3.777, 1.78], [-3.777, -1.259, 1.78], [-6.294, -8.812, 1.78], [-1.259, -3.777, 1.78], [-1.259, -1.259, 1.78], [-3.777, -8.812, 1.78], [-3.777, -6.294, 1.78], [-6.294, -6.294, 1.78], [-3.777, -2.518, 2.67], [-6.294, -10.071, 2.67], [-6.294, -7.553, 2.67], [-1.259, -2.518, 2.67], [-3.777, -10.071, 2.67], [-3.777, -7.553, 2.67], [-3.777, -5.036, 2.67], [-1.259, -5.036, 2.67], [-2.518, -5.036, 3.561], [-2.518, -2.518, 3.561], [-5.036, -10.071, 3.561], [-5.036, -5.036, 3.561], [-5.036, -2.518, 3.561], [-2.518, -10.071, 3.561], [-2.518, -7.553, 3.561], [-5.036, -7.553, 3.561], [-5.036, -3.79, 4.45], [-5.037, -1.245, 4.452], [-5.037, -8.826, 4.451], [-2.518, -3.79, 4.452], [-2.518, -6.281, 4.45], [-2.52, -8.826, 4.452], [-2.518, -1.245, 4.452], [-5.035, -6.28, 4.452], [-3.778, -3.791, 5.34], [-3.779, -8.825, 5.342], [-3.775, -6.282, 5.342], [-3.778, -1.244, 5.343], [-1.259, -3.792, 5.341], [-6.296, -8.825, 5.341], [-6.294, -6.283, 5.341], [-1.26, -1.247, 5.343], [-3.777, -7.554, 6.181], [-6.295, -7.554, 6.181], [-1.259, -2.52, 6.18], [-3.778, -2.518, 6.179], [-3.776, -5.036, 6.288], [-1.258, -5.037, 6.288], [-1.262, 0.001, 6.288], [-6.296, -10.069, 6.29], [-5.036, -7.553, 7.032], [-5.036, -2.52, 7.032], [-2.518, -7.554, 7.032], [-2.519, -2.52, 7.03], [-2.517, -5.034, 7.216], [-2.52, -10.068, 7.216], [-5.035, -5.037, 7.215], [-2.52, 0.002, 7.218], [-5.035, -6.384, 8.026], [-5.036, -3.689, 8.026], [-5.036, -8.72, 8.028], [-2.521, -1.349, 8.022], [-2.519, -6.383, 8.024], [-2.518, -3.687, 8.028], [-2.519, -8.722, 8.028], [-5.037, -1.347, 8.022], [-3.776, -6.741, 8.836], [-3.777, -8.361, 8.834], [-3.778, -3.33, 8.836], [-6.296, -6.742, 8.829], [-1.261, -1.71, 8.825], [-1.258, -3.33, 8.836], [-3.779, -1.709, 8.832], [-6.296, -8.362, 8.836], [-3.777, -3.753, 9.847], [-3.777, -8.787, 9.846], [-3.779, -6.314, 9.846], [-1.259, -3.75, 9.848], [-6.287, -6.303, 9.84], [-3.778, -1.283, 9.842], [-1.267, -1.268, 9.836], [-6.296, -8.783, 9.847], [-1.975, -6.266, 12.06], [-0.708, -1.234, 12.064], [-3.82, -8.592, 12.653], [-2.57, -3.556, 12.655], [-3.21, -0.819, 13.263], [-4.473, -5.857, 13.262], [-6.309, -8.206, 13.957], [-5.057, -3.174, 13.96], [-1.939, -5.426, 14.77], [-0.674, -0.392, 14.772], [-3.796, -7.664, 15.425], [-2.54, -2.626, 15.426], [-5.674, -9.964, 16.131], [-4.419, -4.931, 16.132], [-6.284, -7.284, 16.82], [-5.027, -2.251, 16.822], [-3.123, -9.563, 17.529], [-1.866, -4.526, 17.528], [-2.479, -1.758, 18.24], [-3.735, -6.796, 18.24], [-5.607, -9.062, 18.95], [-4.345, -4.028, 18.951], [-4.964, -1.269, 19.659], [-6.221, -6.302, 19.657], [-3.054, -8.66, 20.348], [-1.791, -3.622, 20.347], [-2.415, -0.889, 21.054], [-3.671, -5.926, 21.054]]}}, {"contact_face": "(101)", "contact_strains_percent": [4.2, -5.0], "area_angstrom2": 50.7, "formula": "C160H16Ag32Sc6", "electron_barrier_eV": 4.58, "hole_barrier_eV": 0.72, "interface_energy_J_per_m2": 1.32, "k_mesh": [6, 4, 1], "largest_force_eV_per_angstrom": 0.338, "relaxation_settled": true, "thickest_mixed_layer_angstrom": 0.0, "contact_atoms": 38, "contact_atoms_over_3.6_angstrom_from_the_semiconductors": 34, "structure_from_the_learned_potential": {"lattice_angstrom": [[-5.035, 0.0, 0.0], [-2.518, -10.071, 0.0], [0.302, 2.227, 35.72]], "species": ["Sc", "Sc", "Ag", "Ag", "Ag", "Ag", "Ag", "Ag", "Ag", "Ag", "H", "H", "H", "H", "H", "H", "H", "H", "C", "C", "C", "C", "C", "C", "C", "C", "C", "C", "C", "C", "C", "C", "C", "C", "C", "C", "C", "C", "C", "C", "C", "C", "C", "C", "C", "C", "C", "C", "C", "C", "C", "C", "C", "C", "C", "C", "C", "C", "C", "C", "C", "C", "C", "C", "C", "C", "C", "C", "C", "C", "C", "C", "C", "C", "C", "C", "C", "C", "C", "C", "C", "C", "C", "C", "C", "C", "C", "C", "C", "C", "C", "C", "C", "C", "C", "C", "C", "C", "C", "C", "C", "C", "C", "C", "C", "C", "C", "C", "C", "C", "C", "C", "C", "C", "C", "C", "C", "C", "C", "C", "C", "C", "C", "C", "C", "C", "C", "C", "C", "C", "C", "C", "C", "C", "C", "C", "C", "C", "C", "C", "C", "C", "C", "C", "C", "C", "C", "C", "C", "C", "C", "C", "C", "C", "C", "C", "C", "C", "C", "C", "C", "C", "C", "C", "C", "C", "C", "C", "C", "C", "C", "C", "C", "C", "C", "C", "C", "C", "H", "H", "H", "H", "H", "H", "H", "H", "Ag", "Ag", "Ag", "Ag", "Ag", "Ag", "Ag", "Ag", "Sc", "Sc", "Ag", "Ag", "Ag", "Ag", "Ag", "Ag", "Ag", "Ag", "Sc", "Sc", "Ag", "Ag", "Ag", "Ag", "Ag", "Ag", "Ag", "Ag"], "cartesian_positions_angstrom": [[-4.666, -5.363, -13.905], [-0.889, -0.33, -13.9], [-2.222, -4.013, -13.122], [-5.997, -9.049, -13.11], [-3.615, -7.818, -12.384], [-4.882, -2.785, -12.38], [-2.491, -1.439, -11.815], [-6.256, -6.466, -11.816], [-3.816, -5.225, -11.215], [-5.089, -0.189, -11.207], [-3.779, -2.544, -8.948], [-3.776, -7.576, -8.947], [-3.773, -5.024, -8.936], [-6.294, -10.061, -8.939], [-6.295, -5.025, -8.938], [-6.292, -7.574, -8.94], [-3.779, -10.055, -8.937], [-1.258, -2.535, -8.942], [-1.258, -4.587, -7.936], [-3.778, -2.967, -7.938], [-1.261, -2.97, -7.939], [-3.773, -4.58, -7.925], [-6.292, -8.009, -7.936], [-3.778, -9.616, -7.931], [-6.295, -9.623, -7.933], [-3.778, -8.0, -7.937], [-2.517, -2.611, -7.128], [-2.515, -4.942, -7.127], [-5.035, -4.943, -7.13], [-5.038, -2.609, -7.13], [-5.037, -7.646, -7.125], [-5.037, -9.983, -7.127], [-2.518, -9.976, -7.125], [-2.516, -7.647, -7.129], [-2.523, -6.295, -6.316], [-5.036, -6.294, -6.314], [-2.518, -1.26, -6.312], [-5.033, -1.26, -6.315], [-2.518, -3.775, -6.139], [-5.036, -3.774, -6.144], [-5.033, -8.815, -6.139], [-2.518, -8.809, -6.138], [-6.297, -6.291, -5.391], [-1.258, -1.26, -5.388], [-3.78, -6.295, -5.386], [-3.776, -1.26, -5.384], [-1.257, -3.777, -5.289], [-3.78, -3.778, -5.288], [-6.294, -8.812, -5.292], [-3.775, -8.81, -5.287], [-1.259, -2.508, -4.447], [-3.778, -5.048, -4.447], [-3.776, -2.509, -4.446], [-6.293, -5.046, -4.447], [-1.258, -0.011, -4.449], [-6.296, -7.541, -4.453], [-3.778, -0.008, -4.448], [-3.774, -7.542, -4.447], [-5.036, -10.071, -3.561], [-5.036, -7.553, -3.561], [-5.036, -5.036, -3.561], [-2.518, -10.071, -3.561], [-2.518, -7.553, -3.561], [-2.518, -5.036, -3.561], [-2.518, -2.518, -3.561], [-5.036, -2.518, -3.561], [-5.036, -8.812, -2.67], [-5.036, -6.294, -2.67], [-5.036, -3.777, -2.67], [-2.518, -8.812, -2.67], [-2.518, -6.294, -2.67], [-2.518, -3.777, -2.67], [-2.518, -1.259, -2.67], [-5.036, -1.259, -2.67], [-1.259, -1.259, -1.78], [-3.777, -8.812, -1.78], [-3.777, -6.294, -1.78], [-3.777, -1.259, -1.78], [-6.294, -8.812, -1.78], [-6.294, -6.294, -1.78], [-1.259, -3.777, -1.78], [-3.777, -3.777, -1.78], [-3.777, -10.071, -0.89], [-3.777, -7.553, -0.89], [-3.777, -5.036, -0.89], [-3.777, 0.0, -0.89], [-6.294, -7.553, -0.89], [-6.294, -5.036, -0.89], [-1.259, -2.518, -0.89], [-3.777, -2.518, -0.89], [-5.036, -2.518, 0.0], [-2.518, -10.071, 0.0], [-2.518, -7.553, 0.0], [-2.518, -2.518, 0.0], [-5.036, -10.071, 0.0], [-5.036, -7.553, 0.0], [-5.036, -5.036, 0.0], [-2.518, -5.036, 0.0], [-5.036, -1.259, 0.89], [-2.518, -8.812, 0.89], [-2.518, -6.294, 0.89], [-2.518, -1.259, 0.89], [-5.036, -8.812, 0.89], [-5.036, -6.294, 0.89], [-5.036, -3.777, 0.89], [-2.518, -3.777, 0.89], [-3.777, -3.777, 1.78], [-3.777, -1.259, 1.78], [-6.294, -8.812, 1.78], [-1.259, -3.777, 1.78], [-1.259, -1.259, 1.78], [-3.777, -8.812, 1.78], [-3.777, -6.294, 1.78], [-6.294, -6.294, 1.78], [-3.777, -2.518, 2.67], [-6.294, -10.071, 2.67], [-6.294, -7.553, 2.67], [-1.259, -2.518, 2.67], [-3.777, -10.071, 2.67], [-3.777, -7.553, 2.67], [-3.777, -5.036, 2.67], [-1.259, -5.036, 2.67], [-2.518, -5.036, 3.561], [-2.518, -2.518, 3.561], [-5.036, -10.071, 3.561], [-5.036, -5.036, 3.561], [-5.036, -2.518, 3.561], [-2.518, -10.071, 3.561], [-2.518, -7.553, 3.561], [-5.036, -7.553, 3.561], [-2.52, -8.825, 4.448], [-2.519, -1.245, 4.448], [-2.519, -6.28, 4.449], [-5.036, -3.789, 4.448], [-5.034, -1.245, 4.448], [-2.52, -3.791, 4.45], [-5.039, -6.282, 4.447], [-5.038, -8.826, 4.448], [-6.296, -8.828, 5.337], [-1.259, -3.788, 5.336], [-3.777, -1.246, 5.339], [-3.779, -8.824, 5.337], [-3.779, -3.793, 5.338], [-3.78, -6.28, 5.334], [-1.259, -1.246, 5.333], [-6.296, -6.281, 5.338], [-6.294, -7.555, 6.177], [-1.265, -2.515, 6.175], [-3.777, -7.551, 6.176], [-3.778, -2.52, 6.18], [-3.78, -0.0, 6.284], [-3.78, -5.038, 6.281], [-3.777, -10.072, 6.276], [-1.262, -5.035, 6.279], [-5.035, -7.554, 7.03], [-2.519, -2.516, 7.031], [-2.519, -7.552, 7.028], [-5.041, -2.517, 7.027], [-5.039, -5.034, 7.208], [-2.52, -5.036, 7.206], [-5.034, -10.07, 7.206], [-2.523, -10.069, 7.21], [-5.035, -6.387, 8.019], [-5.043, -8.718, 8.022], [-2.52, -6.388, 8.02], [-5.034, -3.679, 8.02], [-5.04, -1.353, 8.02], [-2.518, -8.714, 8.019], [-2.522, -3.683, 8.016], [-2.522, -1.35, 8.019], [-3.779, -1.719, 8.818], [-3.778, -6.74, 8.832], [-6.299, -8.362, 8.839], [-6.295, -6.75, 8.818], [-1.261, -3.321, 8.824], [-3.78, -8.356, 8.825], [-3.775, -3.332, 8.836], [-1.265, -1.706, 8.83], [-3.782, -6.305, 9.836], [-3.782, -1.275, 9.826], [-6.296, -8.79, 9.845], [-1.254, -3.745, 9.831], [-1.259, -1.27, 9.835], [-3.787, -8.79, 9.83], [-3.769, -3.759, 9.844], [-6.284, -6.312, 9.831], [-2.977, -1.129, 12.076], [-1.735, -6.175, 12.081], [-4.329, -4.93, 12.686], [-3.057, -9.957, 12.686], [-1.934, -3.573, 13.252], [-5.702, -8.608, 13.256], [-4.584, -2.35, 13.978], [-3.326, -7.384, 13.991], [-5.916, -6.032, 14.776], [-2.138, -0.997, 14.772], [-7.236, -9.759, 15.468], [-3.461, -4.722, 15.466], [-4.821, -8.463, 16.169], [-1.044, -3.426, 16.165], [-3.702, -2.146, 16.874], [-2.444, -7.181, 16.879], [-1.277, -0.845, 17.58], [-5.054, -5.881, 17.582], [-6.398, -9.62, 18.296], [-2.621, -4.585, 18.295], [-3.967, -8.323, 19.012], [-5.226, -3.287, 19.009], [-6.58, -7.021, 19.717], [-2.803, -1.985, 19.712], [-0.425, -0.703, 20.422], [-4.202, -5.741, 20.425], [-5.562, -9.481, 21.125], [-1.784, -4.447, 21.124]]}, "structure_relaxed_in_r2scan": {"lattice_angstrom": [[-5.035, 0.0, 0.0], [-2.518, -10.071, 0.0], [0.27, 2.25, 35.613]], "species": ["Sc", "Sc", "Ag", "Ag", "Ag", "Ag", "Ag", "Ag", "Ag", "Ag", "H", "H", "H", "H", "H", "H", "H", "H", "C", "C", "C", "C", "C", "C", "C", "C", "C", "C", "C", "C", "C", "C", "C", "C", "C", "C", "C", "C", "C", "C", "C", "C", "C", "C", "C", "C", "C", "C", "C", "C", "C", "C", "C", "C", "C", "C", "C", "C", "C", "C", "C", "C", "C", "C", "C", "C", "C", "C", "C", "C", "C", "C", "C", "C", "C", "C", "C", "C", "C", "C", "C", "C", "C", "C", "C", "C", "C", "C", "C", "C", "C", "C", "C", "C", "C", "C", "C", "C", "C", "C", "C", "C", "C", "C", "C", "C", "C", "C", "C", "C", "C", "C", "C", "C", "C", "C", "C", "C", "C", "C", "C", "C", "C", "C", "C", "C", "C", "C", "C", "C", "C", "C", "C", "C", "C", "C", "C", "C", "C", "C", "C", "C", "C", "C", "C", "C", "C", "C", "C", "C", "C", "C", "C", "C", "C", "C", "C", "C", "C", "C", "C", "C", "C", "C", "C", "C", "C", "C", "C", "C", "C", "C", "C", "C", "C", "C", "C", "C", "H", "H", "H", "H", "H", "H", "H", "H", "Ag", "Ag", "Ag", "Ag", "Ag", "Ag", "Ag", "Ag", "Sc", "Sc", "Ag", "Ag", "Ag", "Ag", "Ag", "Ag", "Ag", "Ag", "Sc", "Sc", "Ag", "Ag", "Ag", "Ag", "Ag", "Ag", "Ag", "Ag"], "cartesian_positions_angstrom": [[-4.643, -5.403, -13.88], [-0.864, -0.368, -13.873], [-2.208, -4.037, -13.076], [-5.986, -9.074, -13.069], [-3.618, -7.832, -12.345], [-4.879, -2.794, -12.344], [-2.478, -1.47, -11.766], [-6.255, -6.505, -11.765], [-3.84, -5.236, -11.18], [-5.097, -0.2, -11.164], [-3.778, -2.544, -8.959], [-3.779, -7.582, -8.96], [-3.775, -5.023, -8.945], [-6.29, -10.054, -8.962], [-6.292, -5.009, -8.957], [-6.291, -7.582, -8.954], [-3.779, -10.049, -8.953], [-1.258, -2.545, -8.961], [-1.259, -4.587, -7.945], [-3.776, -2.963, -7.946], [-1.26, -2.965, -7.95], [-3.772, -4.584, -7.932], [-6.296, -8.004, -7.942], [-3.776, -9.622, -7.939], [-6.293, -9.626, -7.948], [-3.775, -8.001, -7.948], [-2.516, -2.606, -7.136], [-2.513, -4.948, -7.129], [-5.036, -4.945, -7.136], [-5.037, -2.608, -7.139], [-5.034, -7.642, -7.138], [-5.036, -9.981, -7.133], [-2.515, -9.984, -7.139], [-2.519, -7.643, -7.134], [-2.519, -6.296, -6.322], [-5.038, -6.293, -6.327], [-2.518, -1.259, -6.323], [-5.034, -1.26, -6.327], [-2.516, -3.774, -6.141], [-5.036, -3.775, -6.144], [-5.036, -8.81, -6.143], [-2.517, -8.816, -6.144], [-6.294, -6.297, -5.394], [-1.256, -1.258, -5.396], [-3.78, -6.293, -5.394], [-3.778, -1.258, -5.394], [-1.258, -3.778, -5.292], [-3.777, -3.776, -5.295], [-6.294, -8.811, -5.294], [-3.776, -8.812, -5.294], [-1.259, -2.509, -4.453], [-3.776, -5.041, -4.451], [-3.776, -2.51, -4.452], [-6.294, -5.046, -4.451], [-1.259, -0.008, -4.452], [-6.294, -7.546, -4.45], [-3.776, -0.007, -4.452], [-3.777, -7.545, -4.452], [-5.036, -10.071, -3.561], [-5.036, -7.553, -3.561], [-5.036, -5.036, -3.561], [-2.518, -10.071, -3.561], [-2.518, -7.553, -3.561], [-2.518, -5.036, -3.561], [-2.518, -2.518, -3.561], [-5.036, -2.518, -3.561], [-5.036, -8.812, -2.67], [-5.036, -6.294, -2.67], [-5.036, -3.777, -2.67], [-2.518, -8.812, -2.67], [-2.518, -6.294, -2.67], [-2.518, -3.777, -2.67], [-2.518, -1.259, -2.67], [-5.036, -1.259, -2.67], [-1.259, -1.259, -1.78], [-3.777, -8.812, -1.78], [-3.777, -6.294, -1.78], [-3.777, -1.259, -1.78], [-6.294, -8.812, -1.78], [-6.294, -6.294, -1.78], [-1.259, -3.777, -1.78], [-3.777, -3.777, -1.78], [-3.777, -10.071, -0.89], [-3.777, -7.553, -0.89], [-3.777, -5.036, -0.89], [-3.777, 0.0, -0.89], [-6.294, -7.553, -0.89], [-6.294, -5.036, -0.89], [-1.259, -2.518, -0.89], [-3.777, -2.518, -0.89], [-5.036, -2.518, 0.0], [-2.518, -10.071, 0.0], [-2.518, -7.553, 0.0], [-2.518, -2.518, 0.0], [-5.036, -10.071, 0.0], [-5.036, -7.553, 0.0], [-5.036, -5.036, 0.0], [-2.518, -5.036, 0.0], [-5.036, -1.259, 0.89], [-2.518, -8.812, 0.89], [-2.518, -6.294, 0.89], [-2.518, -1.259, 0.89], [-5.036, -8.812, 0.89], [-5.036, -6.294, 0.89], [-5.036, -3.777, 0.89], [-2.518, -3.777, 0.89], [-3.777, -3.777, 1.78], [-3.777, -1.259, 1.78], [-6.294, -8.812, 1.78], [-1.259, -3.777, 1.78], [-1.259, -1.259, 1.78], [-3.777, -8.812, 1.78], [-3.777, -6.294, 1.78], [-6.294, -6.294, 1.78], [-3.777, -2.518, 2.67], [-6.294, -10.071, 2.67], [-6.294, -7.553, 2.67], [-1.259, -2.518, 2.67], [-3.777, -10.071, 2.67], [-3.777, -7.553, 2.67], [-3.777, -5.036, 2.67], [-1.259, -5.036, 2.67], [-2.518, -5.036, 3.561], [-2.518, -2.518, 3.561], [-5.036, -10.071, 3.561], [-5.036, -5.036, 3.561], [-5.036, -2.518, 3.561], [-2.518, -10.071, 3.561], [-2.518, -7.553, 3.561], [-5.036, -7.553, 3.561], [-2.516, -8.826, 4.452], [-2.518, -1.245, 4.451], [-2.514, -6.28, 4.451], [-5.032, -3.79, 4.452], [-5.033, -1.245, 4.452], [-2.515, -3.79, 4.451], [-5.033, -6.28, 4.452], [-5.035, -8.826, 4.452], [-6.294, -8.826, 5.343], [-1.257, -3.789, 5.342], [-3.775, -1.247, 5.345], [-3.775, -8.822, 5.342], [-3.773, -3.79, 5.343], [-3.773, -6.277, 5.342], [-1.258, -1.245, 5.34], [-6.292, -6.282, 5.344], [-6.292, -7.555, 6.18], [-1.254, -2.516, 6.178], [-3.773, -7.55, 6.178], [-3.774, -2.519, 6.182], [-3.774, -0.0, 6.291], [-3.776, -5.034, 6.292], [-3.775, -10.07, 6.286], [-1.259, -5.035, 6.288], [-5.032, -7.553, 7.029], [-2.513, -2.523, 7.029], [-2.515, -7.554, 7.031], [-5.033, -2.522, 7.031], [-5.037, -5.038, 7.217], [-2.516, -5.036, 7.218], [-5.031, -10.071, 7.216], [-2.517, -10.071, 7.214], [-5.029, -6.384, 8.024], [-5.034, -8.723, 8.023], [-2.52, -6.384, 8.025], [-5.03, -3.691, 8.027], [-5.032, -1.348, 8.021], [-2.516, -8.725, 8.025], [-2.518, -3.689, 8.028], [-2.513, -1.35, 8.02], [-3.772, -1.716, 8.822], [-3.775, -6.74, 8.842], [-6.293, -8.363, 8.832], [-6.293, -6.743, 8.822], [-1.255, -3.328, 8.83], [-3.775, -8.361, 8.83], [-3.775, -3.338, 8.843], [-1.255, -1.707, 8.828], [-3.776, -6.314, 9.853], [-3.778, -1.284, 9.837], [-6.292, -8.783, 9.845], [-1.253, -3.749, 9.841], [-1.254, -1.282, 9.841], [-3.778, -8.781, 9.842], [-3.774, -3.761, 9.855], [-6.286, -6.305, 9.834], [-2.948, -1.134, 12.074], [-1.691, -6.168, 12.086], [-4.311, -4.899, 12.676], [-3.052, -9.934, 12.675], [-1.912, -3.573, 13.253], [-5.688, -8.61, 13.252], [-4.58, -2.33, 13.978], [-3.322, -7.367, 13.983], [-5.924, -6.001, 14.788], [-2.147, -0.964, 14.783], [-7.227, -9.746, 15.445], [-3.451, -4.71, 15.447], [-4.83, -8.443, 16.151], [-1.054, -3.406, 16.149], [-3.713, -2.138, 16.838], [-2.455, -7.174, 16.842], [-1.293, -0.832, 17.544], [-5.071, -5.869, 17.547], [-6.404, -9.612, 18.262], [-2.628, -4.577, 18.263], [-3.962, -8.322, 18.981], [-5.221, -3.286, 18.978], [-6.579, -7.017, 19.687], [-2.801, -1.98, 19.683], [-0.426, -0.711, 20.373], [-4.203, -5.749, 20.376], [-5.583, -9.479, 21.079], [-1.807, -4.444, 21.078]]}}, {"contact_face": "(121)", "contact_strains_percent": [3.8, -1.2], "area_angstrom2": 76.1, "formula": "C240H24Ag48Sc12", "electron_barrier_eV": 4.76, "hole_barrier_eV": 0.54, "interface_energy_J_per_m2": 1.31, "k_mesh": [6, 2, 1], "largest_force_eV_per_angstrom": 0.217, "relaxation_settled": true, "thickest_mixed_layer_angstrom": 0.0, "contact_atoms": 60, "contact_atoms_over_3.6_angstrom_from_the_semiconductors": 60, "structure_from_the_learned_potential": {"lattice_angstrom": [[-5.035, 0.0, 0.0], [-5.035, -15.106, 0.0], [1.243, -0.895, 36.769]], "species": ["Ag", "Ag", "Ag", "Ag", "Sc", "Sc", "Ag", "Ag", "Ag", "Ag", "H", "H", "H", "H", "H", "H", "C", "C", "C", "C", "C", "C", "C", "C", "C", "C", "C", "C", "C", "C", "C", "C", "C", "C", "C", "C", "C", "C", "C", "C", "C", "C", "C", "C", "C", "C", "C", "C", "C", "C", "C", "C", "C", "C", "C", "C", "C", "C", "C", "C", "C", "C", "C", "C", "C", "C", "C", "C", "C", "C", "C", "C", "C", "C", "C", "C", "C", "C", "C", "C", "C", "C", "C", "C", "C", "C", "C", "C", "C", "C", "C", "C", "C", "C", "C", "C", "C", "C", "C", "C", "C", "C", "C", "C", "C", "C", "C", "C", "C", "C", "C", "C", "C", "C", "C", "C", "C", "C", "C", "C", "C", "C", "C", "C", "C", "C", "C", "C", "C", "C", "C", "C", "C", "C", "C", "C", "H", "H", "H", "H", "H", "H", "Ag", "Ag", "Ag", "Ag", "Sc", "Ag", "Sc", "Ag", "Ag", "Ag", "Ag", "Ag", "Sc", "Ag", "Ag", "Ag", "Ag", "Sc", "Ag", "Ag", "Ag", "Ag", "Ag", "Ag", "Sc", "Sc", "Ag", "Ag", "Ag", "Ag", "H", "H", "H", "H", "H", "H", "C", "C", "C", "C", "C", "C", "C", "C", "C", "C", "C", "C", "C", "C", "C", "C", "C", "C", "C", "C", "C", "C", "C", "C", "C", "C", "C", "C", "C", "C", "C", "C", "C", "C", "C", "C", "C", "C", "C", "C", "C", "C", "C", "C", "C", "C", "C", "C", "C", "C", "C", "C", "C", "C", "C", "C", "C", "C", "C", "C", "C", "C", "C", "C", "C", "C", "C", "C", "C", "C", "C", "C", "C", "C", "C", "C", "C", "C", "C", "C", "C", "C", "C", "C", "C", "C", "C", "C", "C", "C", "C", "C", "C", "C", "C", "C", "C", "C", "C", "C", "C", "C", "C", "C", "C", "C", "C", "C", "C", "C", "C", "C", "C", "C", "C", "C", "C", "C", "C", "C", "H", "H", "H", "H", "H", "H", "Ag", "Ag", "Ag", "Ag", "Sc", "Ag", "Sc", "Ag", "Ag", "Ag", "Ag", "Ag", "Sc", "Ag", "Ag", "Ag", "Ag", "Sc", "Ag", "Ag"], "cartesian_positions_angstrom": [[-4.574, -2.379, -13.587], [-2.096, -3.915, -13.563], [-2.079, -0.877, -13.567], [-7.155, -6.968, -13.559], [-4.636, -5.373, -13.51], [-1.262, -2.422, -11.26], [-3.793, -0.895, -11.183], [-6.337, -5.46, -11.164], [-3.806, -3.923, -11.12], [-3.823, -6.9, -11.147], [-2.54, -0.001, -8.061], [-5.013, -5.037, -8.055], [0.026, -0.005, -8.06], [-5.013, -2.516, -8.048], [-2.542, -5.032, -8.055], [-2.534, -2.519, -8.052], [-4.583, -2.514, -7.043], [-4.581, -7.554, -7.047], [-4.588, -5.04, -7.048], [-2.964, -7.556, -7.05], [-2.967, -5.033, -7.048], [-2.963, -2.516, -7.046], [-4.946, -6.298, -6.237], [-4.939, -3.778, -6.237], [-2.612, -1.253, -6.236], [-4.943, -1.254, -6.234], [-2.611, -6.295, -6.239], [-2.608, -3.776, -6.234], [-3.775, -3.78, -5.255], [-3.777, -1.254, -5.255], [-3.777, -6.294, -5.252], [-6.297, -6.3, -5.429], [-1.26, -1.255, -5.423], [-6.29, -3.783, -5.424], [-3.777, -2.518, -4.404], [-3.776, -5.034, -4.408], [-3.776, -0.0, -4.41], [-3.777, -7.554, -4.404], [-6.294, -5.041, -4.497], [-1.259, -2.519, -4.504], [-5.036, -5.036, -3.561], [-5.036, -2.518, -3.561], [-2.518, -5.036, -3.561], [-2.518, -2.518, -3.561], [-2.518, 0.0, -3.561], [0.0, 0.0, -3.561], [-5.036, -3.777, -2.67], [-5.036, -1.259, -2.67], [-2.518, -3.777, -2.67], [-2.518, -1.259, -2.67], [-5.036, -6.294, -2.67], [-2.518, -6.294, -2.67], [-3.777, -6.294, -1.78], [-3.777, -3.777, -1.78], [-6.294, -6.294, -1.78], [-6.294, -3.777, -1.78], [-1.259, -1.259, -1.78], [-3.777, -1.259, -1.78], [-3.777, -5.036, -0.89], [-3.777, -2.518, -0.89], [-6.294, -5.036, -0.89], [-1.259, -2.518, -0.89], [-1.259, 0.0, -0.89], [-3.777, 0.0, -0.89], [-2.518, -7.553, 0.0], [-2.518, -5.036, 0.0], [-5.036, -7.553, 0.0], [-5.036, -5.036, 0.0], [-5.036, -2.518, 0.0], [-2.518, -2.518, 0.0], [-2.518, -6.294, 0.89], [-2.518, -3.777, 0.89], [-5.036, -6.294, 0.89], [-5.036, -3.777, 0.89], [-5.036, -1.259, 0.89], [-2.518, -1.259, 0.89], [-3.777, -1.259, 1.78], [-6.294, -6.294, 1.78], [-1.259, -1.259, 1.78], [-3.777, -6.294, 1.78], [-3.777, -3.777, 1.78], [-1.259, -3.777, 1.78], [-6.294, -7.553, 2.67], [-6.294, -5.036, 2.67], [-3.777, -7.553, 2.67], [-3.777, -5.036, 2.67], [-3.777, -2.518, 2.67], [-1.259, -2.518, 2.67], [-2.518, -2.518, 3.561], [-5.036, -7.553, 3.561], [-5.036, -2.518, 3.561], [-2.518, -7.553, 3.561], [-2.518, -5.036, 3.561], [-5.036, -5.036, 3.561], [-5.037, -6.296, 4.441], [-5.037, -3.775, 4.44], [-2.518, -1.26, 4.454], [-5.035, -1.261, 4.439], [-2.518, -3.777, 4.455], [-2.518, -6.29, 4.453], [-1.245, -3.778, 5.335], [-1.244, -1.26, 5.334], [-3.792, -3.775, 5.334], [-3.791, -6.293, 5.335], [-3.792, -1.259, 5.335], [-6.281, -6.29, 5.338], [-1.241, -2.518, 6.224], [-6.281, -5.033, 6.23], [-3.793, -2.517, 6.226], [-1.24, -0.0, 6.222], [-3.801, 0.002, 6.222], [-3.793, -5.035, 6.223], [-5.038, -0.001, 7.172], [-5.036, -2.521, 7.166], [-2.522, -5.042, 7.064], [-2.517, -2.514, 7.062], [-5.034, -5.033, 7.166], [-2.521, -0.008, 7.051], [-2.521, -6.297, 7.918], [-5.034, -1.263, 8.094], [-5.037, -3.778, 8.098], [-2.516, -3.778, 7.907], [-2.516, -1.259, 7.916], [-5.035, -6.297, 8.093], [-3.682, -3.782, 8.901], [-3.683, -1.258, 8.902], [-6.392, -6.3, 8.902], [-1.354, -3.773, 8.905], [-3.683, -6.3, 8.908], [-1.35, -1.263, 8.903], [-1.718, -0.005, 9.703], [-1.716, -5.038, 9.703], [-6.738, -2.514, 9.721], [-3.336, 0.006, 9.71], [-3.33, -5.039, 9.713], [-3.319, -2.517, 9.698], [-3.769, -7.553, 10.731], [-6.332, -7.557, 10.716], [-1.27, -2.507, 10.726], [-6.316, -5.038, 10.708], [-3.771, -5.039, 10.716], [-3.754, -2.51, 10.701], [0.07, -0.273, 13.612], [-4.992, -6.301, 13.673], [-4.986, -3.269, 13.65], [-2.452, -1.735, 13.663], [-2.478, -4.766, 13.745], [-1.644, -0.249, 16.047], [-4.172, -1.781, 15.996], [-4.182, -4.79, 16.064], [-6.695, -6.314, 16.062], [-1.668, -3.302, 16.086], [-5.89, -4.797, 18.429], [-3.37, -3.276, 18.454], [-3.385, -6.319, 18.446], [-0.854, -1.777, 18.421], [-3.386, -0.289, 18.438], [-2.547, -1.753, 20.81], [-0.072, -0.28, 20.832], [-5.071, -3.34, 20.818], [-5.12, -6.342, 20.835], [-2.565, -4.82, 20.81], [-7.097, -9.93, -13.571], [-4.611, -11.456, -13.552], [-4.593, -8.438, -13.557], [-9.678, -14.522, -13.563], [-7.149, -12.923, -13.505], [-3.781, -9.977, -11.227], [-6.311, -8.45, -11.171], [-8.858, -13.018, -11.187], [-6.325, -11.479, -11.108], [-6.343, -14.458, -11.124], [-5.006, -7.546, -8.055], [-7.578, -12.6, -8.06], [-2.538, -7.55, -8.057], [-7.564, -10.077, -8.053], [-5.011, -12.602, -8.06], [-5.012, -10.07, -8.063], [-8.003, -10.075, -7.049], [-8.0, -15.102, -7.054], [-8.002, -12.589, -7.052], [-4.584, -15.108, -7.054], [-4.586, -12.591, -7.051], [-4.578, -10.07, -7.057], [-7.64, -13.845, -6.239], [-7.643, -11.33, -6.238], [-4.941, -8.817, -6.242], [-7.645, -8.819, -6.239], [-4.943, -13.85, -6.242], [-4.937, -11.326, -6.245], [-6.288, -11.331, -5.423], [-6.292, -8.814, -5.421], [-6.291, -13.844, -5.43], [-8.81, -13.847, -5.255], [-3.777, -8.811, -5.251], [-8.811, -11.333, -5.25], [-6.293, -10.072, -4.499], [-6.295, -12.589, -4.499], [-6.294, -7.554, -4.499], [-6.294, -15.102, -4.498], [-8.811, -12.591, -4.403], [-3.777, -10.072, -4.4], [-7.553, -12.589, -3.561], [-7.553, -10.071, -3.561], [-5.035, -12.589, -3.561], [-5.035, -10.071, -3.561], [-5.035, -7.553, -3.561], [-2.518, -7.553, -3.561], [-7.553, -11.33, -2.67], [-7.553, -8.812, -2.67], [-5.035, -11.33, -2.67], [-5.035, -8.812, -2.67], [-7.553, -13.848, -2.67], [-5.035, -13.848, -2.67], [-6.294, -13.848, -1.78], [-6.294, -11.33, -1.78], [-8.812, -13.848, -1.78], [-8.812, -11.33, -1.78], [-3.777, -8.812, -1.78], [-6.294, -8.812, -1.78], [-6.294, -12.589, -0.89], [-6.294, -10.071, -0.89], [-8.812, -12.589, -0.89], [-3.777, -10.071, -0.89], [-3.777, -7.553, -0.89], [-6.294, -7.553, -0.89], [-5.035, -15.106, 0.0], [-5.035, -12.589, 0.0], [-7.553, -15.106, 0.0], [-7.553, -12.589, 0.0], [-7.553, -10.071, 0.0], [-5.035, -10.071, 0.0], [-5.035, -13.848, 0.89], [-5.035, -11.33, 0.89], [-7.553, -13.848, 0.89], [-7.553, -11.33, 0.89], [-7.553, -8.812, 0.89], [-5.035, -8.812, 0.89], [-6.294, -8.812, 1.78], [-8.812, -13.848, 1.78], [-3.777, -8.812, 1.78], [-6.294, -13.848, 1.78], [-6.294, -11.33, 1.78], [-3.777, -11.33, 1.78], [-8.812, -15.106, 2.67], [-8.812, -12.589, 2.67], [-6.294, -15.106, 2.67], [-6.294, -12.589, 2.67], [-6.294, -10.071, 2.67], [-3.777, -10.071, 2.67], [-5.035, -10.071, 3.561], [-7.553, -15.106, 3.561], [-7.553, -10.071, 3.561], [-5.035, -15.106, 3.561], [-5.035, -12.589, 3.561], [-7.553, -12.589, 3.561], [-7.554, -13.846, 4.454], [-7.554, -11.329, 4.455], [-5.038, -8.811, 4.441], [-7.552, -8.816, 4.453], [-5.036, -11.331, 4.441], [-5.037, -13.846, 4.437], [-3.792, -11.331, 5.335], [-3.792, -8.815, 5.333], [-6.28, -11.332, 5.335], [-6.279, -13.847, 5.333], [-6.281, -8.818, 5.338], [-8.83, -13.844, 5.331], [-3.794, -10.071, 6.226], [-8.829, -12.59, 6.228], [-6.28, -10.076, 6.229], [-3.791, -7.555, 6.22], [-6.283, -7.554, 6.22], [-6.281, -12.591, 6.227], [-7.554, -7.553, 7.064], [-7.557, -10.064, 7.065], [-5.038, -12.586, 7.165], [-5.036, -10.075, 7.168], [-7.556, -12.588, 7.068], [-5.037, -7.552, 7.158], [-5.04, -13.844, 8.093], [-7.558, -8.808, 7.918], [-7.552, -11.323, 7.912], [-5.038, -11.331, 8.097], [-5.038, -8.808, 8.092], [-7.56, -13.853, 7.908], [-6.389, -11.327, 8.909], [-6.394, -8.816, 8.902], [-8.723, -13.84, 8.901], [-3.684, -11.322, 8.906], [-6.396, -13.848, 8.898], [-3.686, -8.81, 8.908], [-3.336, -7.555, 9.726], [-3.325, -12.586, 9.707], [-8.361, -10.066, 9.718], [-6.757, -7.558, 9.708], [-6.748, -12.592, 9.708], [-6.748, -10.07, 9.721], [-6.313, -15.111, 10.703], [-8.819, -15.101, 10.708], [-3.752, -10.065, 10.725], [-8.786, -12.591, 10.715], [-6.327, -12.593, 10.718], [-6.326, -10.072, 10.729], [-2.444, -7.827, 13.596], [-7.51, -13.857, 13.696], [-7.5, -10.822, 13.646], [-4.968, -9.292, 13.654], [-4.994, -12.32, 13.765], [-4.164, -7.8, 16.034], [-6.693, -9.328, 15.99], [-6.704, -12.339, 16.074], [-9.213, -13.869, 16.077], [-4.188, -10.849, 16.093], [-8.411, -12.347, 18.437], [-5.891, -10.825, 18.459], [-5.906, -13.869, 18.454], [-3.371, -9.327, 18.422], [-5.903, -7.842, 18.432], [-5.062, -9.306, 20.816], [-2.587, -7.836, 20.832], [-7.587, -10.891, 20.825], [-7.639, -13.891, 20.844], [-5.082, -12.368, 20.819]]}, "structure_relaxed_in_r2scan": {"lattice_angstrom": [[-5.035, 0.0, 0.0], [-5.035, -15.106, 0.0], [1.24, -0.906, 36.484]], "species": ["Ag", "Ag", "Ag", "Ag", "Sc", "Sc", "Ag", "Ag", "Ag", "Ag", "H", "H", "H", "H", "H", "H", "C", "C", "C", "C", "C", "C", "C", "C", "C", "C", "C", "C", "C", "C", "C", "C", "C", "C", "C", "C", "C", "C", "C", "C", "C", "C", "C", "C", "C", "C", "C", "C", "C", "C", "C", "C", "C", "C", "C", "C", "C", "C", "C", "C", "C", "C", "C", "C", "C", "C", "C", "C", "C", "C", "C", "C", "C", "C", "C", "C", "C", "C", "C", "C", "C", "C", "C", "C", "C", "C", "C", "C", "C", "C", "C", "C", "C", "C", "C", "C", "C", "C", "C", "C", "C", "C", "C", "C", "C", "C", "C", "C", "C", "C", "C", "C", "C", "C", "C", "C", "C", "C", "C", "C", "C", "C", "C", "C", "C", "C", "C", "C", "C", "C", "C", "C", "C", "C", "C", "C", "H", "H", "H", "H", "H", "H", "Ag", "Ag", "Ag", "Ag", "Sc", "Ag", "Sc", "Ag", "Ag", "Ag", "Ag", "Ag", "Sc", "Ag", "Ag", "Ag", "Ag", "Sc", "Ag", "Ag", "Ag", "Ag", "Ag", "Ag", "Sc", "Sc", "Ag", "Ag", "Ag", "Ag", "H", "H", "H", "H", "H", "H", "C", "C", "C", "C", "C", "C", "C", "C", "C", "C", "C", "C", "C", "C", "C", "C", "C", "C", "C", "C", "C", "C", "C", "C", "C", "C", "C", "C", "C", "C", "C", "C", "C", "C", "C", "C", "C", "C", "C", "C", "C", "C", "C", "C", "C", "C", "C", "C", "C", "C", "C", "C", "C", "C", "C", "C", "C", "C", "C", "C", "C", "C", "C", "C", "C", "C", "C", "C", "C", "C", "C", "C", "C", "C", "C", "C", "C", "C", "C", "C", "C", "C", "C", "C", "C", "C", "C", "C", "C", "C", "C", "C", "C", "C", "C", "C", "C", "C", "C", "C", "C", "C", "C", "C", "C", "C", "C", "C", "C", "C", "C", "C", "C", "C", "C", "C", "C", "C", "C", "C", "H", "H", "H", "H", "H", "H", "Ag", "Ag", "Ag", "Ag", "Sc", "Ag", "Sc", "Ag", "Ag", "Ag", "Ag", "Ag", "Sc", "Ag", "Ag", "Ag", "Ag", "Sc", "Ag", "Ag"], "cartesian_positions_angstrom": [[-4.598, -2.39, -13.36], [-2.104, -3.895, -13.324], [-2.069, -0.878, -13.338], [-7.138, -6.955, -13.35], [-4.638, -5.382, -13.315], [-1.279, -2.419, -10.993], [-3.812, -0.865, -11.015], [-6.336, -5.437, -10.975], [-3.84, -3.935, -10.935], [-3.819, -6.919, -10.943], [-2.545, 0.002, -8.062], [-5.005, -5.036, -8.061], [0.028, 0.001, -8.058], [-5.005, -2.521, -8.066], [-2.542, -5.038, -8.066], [-2.548, -2.518, -8.066], [-4.589, -2.521, -7.05], [-4.59, -7.552, -7.057], [-4.586, -5.036, -7.049], [-2.968, -7.552, -7.053], [-2.964, -5.037, -7.053], [-2.966, -2.518, -7.05], [-4.944, -6.295, -6.242], [-4.948, -3.778, -6.242], [-2.606, -1.258, -6.244], [-4.946, -1.261, -6.244], [-2.608, -6.295, -6.242], [-2.608, -3.778, -6.246], [-3.777, -3.776, -5.254], [-3.776, -1.259, -5.254], [-3.776, -6.295, -5.252], [-6.294, -6.293, -5.431], [-1.258, -1.259, -5.431], [-6.296, -3.777, -5.43], [-3.777, -2.518, -4.406], [-3.776, -5.035, -4.405], [-3.777, -0.0, -4.405], [-3.776, -7.554, -4.405], [-6.294, -5.037, -4.502], [-1.259, -2.518, -4.502], [-5.036, -5.036, -3.561], [-5.036, -2.518, -3.561], [-2.518, -5.036, -3.561], [-2.518, -2.518, -3.561], [-2.518, 0.0, -3.561], [0.0, 0.0, -3.561], [-5.036, -3.777, -2.67], [-5.036, -1.259, -2.67], [-2.518, -3.777, -2.67], [-2.518, -1.259, -2.67], [-5.036, -6.294, -2.67], [-2.518, -6.294, -2.67], [-3.777, -6.294, -1.78], [-3.777, -3.777, -1.78], [-6.294, -6.294, -1.78], [-6.294, -3.777, -1.78], [-1.259, -1.259, -1.78], [-3.777, -1.259, -1.78], [-3.777, -5.036, -0.89], [-3.777, -2.518, -0.89], [-6.294, -5.036, -0.89], [-1.259, -2.518, -0.89], [-1.259, 0.0, -0.89], [-3.777, 0.0, -0.89], [-2.518, -7.553, 0.0], [-2.518, -5.036, 0.0], [-5.036, -7.553, 0.0], [-5.036, -5.036, 0.0], [-5.036, -2.518, 0.0], [-2.518, -2.518, 0.0], [-2.518, -6.294, 0.89], [-2.518, -3.777, 0.89], [-5.036, -6.294, 0.89], [-5.036, -3.777, 0.89], [-5.036, -1.259, 0.89], [-2.518, -1.259, 0.89], [-3.777, -1.259, 1.78], [-6.294, -6.294, 1.78], [-1.259, -1.259, 1.78], [-3.777, -6.294, 1.78], [-3.777, -3.777, 1.78], [-1.259, -3.777, 1.78], [-6.294, -7.553, 2.67], [-6.294, -5.036, 2.67], [-3.777, -7.553, 2.67], [-3.777, -5.036, 2.67], [-3.777, -2.518, 2.67], [-1.259, -2.518, 2.67], [-2.518, -2.518, 3.561], [-5.036, -7.553, 3.561], [-5.036, -2.518, 3.561], [-2.518, -7.553, 3.561], [-2.518, -5.036, 3.561], [-5.036, -5.036, 3.561], [-5.036, -6.295, 4.444], [-5.036, -3.776, 4.445], [-2.517, -1.259, 4.456], [-5.036, -1.26, 4.444], [-2.518, -3.776, 4.455], [-2.518, -6.292, 4.455], [-1.244, -3.776, 5.34], [-1.243, -1.26, 5.34], [-3.792, -3.777, 5.339], [-3.792, -6.295, 5.338], [-3.792, -1.259, 5.338], [-6.279, -6.294, 5.34], [-1.244, -2.518, 6.231], [-6.28, -5.035, 6.228], [-3.792, -2.517, 6.229], [-1.245, -0.001, 6.228], [-3.79, -0.001, 6.228], [-3.791, -5.036, 6.228], [-5.036, -0.001, 7.174], [-5.035, -2.518, 7.177], [-2.518, -5.034, 7.066], [-2.519, -2.519, 7.068], [-5.035, -5.035, 7.175], [-2.517, 0.0, 7.068], [-2.52, -6.292, 7.917], [-5.036, -1.258, 8.104], [-5.037, -3.776, 8.101], [-2.519, -3.777, 7.921], [-2.519, -1.26, 7.917], [-5.036, -6.294, 8.103], [-3.689, -3.774, 8.913], [-3.687, -1.26, 8.911], [-6.387, -6.294, 8.91], [-1.349, -3.775, 8.913], [-3.686, -6.292, 8.912], [-1.349, -1.26, 8.911], [-1.708, -0.003, 9.72], [-1.708, -5.035, 9.718], [-6.744, -2.516, 9.72], [-3.331, -0.001, 9.72], [-3.33, -5.033, 9.719], [-3.33, -2.517, 9.721], [-3.752, -7.55, 10.73], [-6.324, -7.552, 10.728], [-1.286, -2.512, 10.732], [-6.309, -5.036, 10.727], [-3.765, -5.035, 10.728], [-3.752, -2.512, 10.732], [0.064, -0.246, 13.654], [-4.994, -6.293, 13.708], [-4.968, -3.253, 13.66], [-2.459, -1.732, 13.663], [-2.483, -4.757, 13.665], [-1.648, -0.244, 16.024], [-4.171, -1.767, 15.988], [-4.16, -4.763, 16.032], [-6.695, -6.292, 16.038], [-1.653, -3.297, 16.036], [-5.881, -4.799, 18.364], [-3.364, -3.296, 18.431], [-3.382, -6.309, 18.41], [-0.852, -1.787, 18.374], [-3.374, -0.293, 18.397], [-2.552, -1.798, 20.773], [-0.054, -0.339, 20.771], [-5.066, -3.386, 20.781], [-5.096, -6.363, 20.773], [-2.542, -4.853, 20.764], [-7.113, -9.941, -13.356], [-4.622, -11.45, -13.32], [-4.585, -8.428, -13.335], [-9.656, -14.509, -13.352], [-7.156, -12.935, -13.312], [-3.797, -9.972, -10.99], [-6.329, -8.418, -11.009], [-8.852, -12.993, -10.973], [-6.358, -11.488, -10.929], [-6.334, -14.475, -10.945], [-5.014, -7.545, -8.067], [-7.579, -12.598, -8.065], [-2.545, -7.546, -8.064], [-7.564, -10.069, -8.053], [-5.011, -12.593, -8.069], [-5.033, -10.072, -8.059], [-8.004, -10.069, -7.047], [-8.001, -15.105, -7.05], [-8.0, -12.591, -7.055], [-4.587, -15.106, -7.046], [-4.588, -12.586, -7.057], [-4.59, -10.072, -7.054], [-7.643, -13.846, -6.24], [-7.643, -11.333, -6.244], [-4.946, -8.811, -6.247], [-7.64, -8.808, -6.243], [-4.943, -13.843, -6.243], [-4.949, -11.331, -6.244], [-6.296, -11.329, -5.428], [-6.292, -8.812, -5.429], [-6.292, -13.849, -5.431], [-8.812, -13.847, -5.252], [-3.776, -8.814, -5.256], [-8.813, -11.326, -5.256], [-6.294, -10.07, -4.5], [-6.294, -12.59, -4.503], [-6.294, -7.552, -4.502], [-6.295, -15.106, -4.502], [-8.812, -12.587, -4.405], [-3.777, -10.07, -4.405], [-7.553, -12.589, -3.561], [-7.553, -10.071, -3.561], [-5.035, -12.589, -3.561], [-5.035, -10.071, -3.561], [-5.035, -7.553, -3.561], [-2.518, -7.553, -3.561], [-7.553, -11.33, -2.67], [-7.553, -8.812, -2.67], [-5.035, -11.33, -2.67], [-5.035, -8.812, -2.67], [-7.553, -13.848, -2.67], [-5.035, -13.848, -2.67], [-6.294, -13.848, -1.78], [-6.294, -11.33, -1.78], [-8.812, -13.848, -1.78], [-8.812, -11.33, -1.78], [-3.777, -8.812, -1.78], [-6.294, -8.812, -1.78], [-6.294, -12.589, -0.89], [-6.294, -10.071, -0.89], [-8.812, -12.589, -0.89], [-3.777, -10.071, -0.89], [-3.777, -7.553, -0.89], [-6.294, -7.553, -0.89], [-5.035, -15.106, 0.0], [-5.035, -12.589, 0.0], [-7.553, -15.106, 0.0], [-7.553, -12.589, 0.0], [-7.553, -10.071, 0.0], [-5.035, -10.071, 0.0], [-5.035, -13.848, 0.89], [-5.035, -11.33, 0.89], [-7.553, -13.848, 0.89], [-7.553, -11.33, 0.89], [-7.553, -8.812, 0.89], [-5.035, -8.812, 0.89], [-6.294, -8.812, 1.78], [-8.812, -13.848, 1.78], [-3.777, -8.812, 1.78], [-6.294, -13.848, 1.78], [-6.294, -11.33, 1.78], [-3.777, -11.33, 1.78], [-8.812, -15.106, 2.67], [-8.812, -12.589, 2.67], [-6.294, -15.106, 2.67], [-6.294, -12.589, 2.67], [-6.294, -10.071, 2.67], [-3.777, -10.071, 2.67], [-5.035, -10.071, 3.561], [-7.553, -15.106, 3.561], [-7.553, -10.071, 3.561], [-5.035, -15.106, 3.561], [-5.035, -12.589, 3.561], [-7.553, -12.589, 3.561], [-7.553, -13.847, 4.456], [-7.553, -11.33, 4.456], [-5.036, -8.812, 4.444], [-7.553, -8.814, 4.455], [-5.036, -11.33, 4.445], [-5.036, -13.847, 4.444], [-3.792, -11.329, 5.338], [-3.792, -8.811, 5.339], [-6.279, -11.33, 5.339], [-6.279, -13.848, 5.339], [-6.279, -8.811, 5.339], [-8.828, -13.848, 5.339], [-3.79, -10.07, 6.228], [-8.828, -12.588, 6.227], [-6.28, -10.071, 6.228], [-3.792, -7.553, 6.228], [-6.281, -7.552, 6.229], [-6.28, -12.589, 6.229], [-7.554, -7.552, 7.067], [-7.553, -10.071, 7.066], [-5.035, -12.589, 7.176], [-5.035, -10.07, 7.175], [-7.554, -12.589, 7.065], [-5.036, -7.552, 7.175], [-5.038, -13.849, 8.101], [-7.554, -8.811, 7.916], [-7.553, -11.33, 7.917], [-5.036, -11.329, 8.1], [-5.036, -8.811, 8.103], [-7.554, -13.847, 7.918], [-6.384, -11.329, 8.911], [-6.387, -8.811, 8.91], [-8.724, -13.85, 8.911], [-3.687, -11.331, 8.911], [-6.385, -13.851, 8.912], [-3.685, -8.81, 8.91], [-3.331, -7.551, 9.719], [-3.329, -12.592, 9.715], [-8.362, -10.07, 9.716], [-6.745, -7.552, 9.717], [-6.746, -12.59, 9.712], [-6.742, -10.07, 9.719], [-6.32, -15.109, 10.732], [-8.792, -15.109, 10.73], [-3.745, -10.068, 10.73], [-8.778, -12.597, 10.733], [-6.335, -12.594, 10.73], [-6.325, -10.069, 10.732], [-2.45, -7.803, 13.655], [-7.514, -13.846, 13.719], [-7.486, -10.805, 13.673], [-4.974, -9.288, 13.662], [-5.002, -12.311, 13.703], [-4.167, -7.796, 16.019], [-6.687, -9.318, 15.991], [-6.682, -12.315, 16.048], [-9.212, -13.849, 16.053], [-4.17, -10.845, 16.052], [-8.402, -12.352, 18.376], [-5.884, -10.847, 18.438], [-5.902, -13.865, 18.417], [-3.368, -9.334, 18.379], [-5.89, -7.841, 18.392], [-5.069, -9.348, 20.774], [-2.569, -7.89, 20.77], [-7.585, -10.937, 20.788], [-7.616, -13.916, 20.777], [-5.062, -12.406, 20.768]]}}, {"contact_face": "(211)", "contact_strains_percent": [3.8, -1.2], "area_angstrom2": 76.1, "formula": "C264H24Ag44Sc10", "electron_barrier_eV": 4.47, "hole_barrier_eV": 0.82, "interface_energy_J_per_m2": 1.43, "k_mesh": [6, 2, 1], "largest_force_eV_per_angstrom": 0.169, "relaxation_settled": true, "thickest_mixed_layer_angstrom": 0.0, "contact_atoms": 54, "contact_atoms_over_3.6_angstrom_from_the_semiconductors": 50, "structure_from_the_learned_potential": {"lattice_angstrom": [[-5.035, 0.0, 0.0], [-5.035, -15.106, 0.0], [2.479, 0.985, 37.058]], "species": ["Ag", "Ag", "Sc", "Ag", "Ag", "Ag", "H", "H", "H", "H", "H", "H", "C", "C", "C", "C", "C", "C", "C", "C", "C", "C", "C", "C", "C", "C", "C", "C", "C", "C", "C", "C", "C", "C", "C", "C", "C", "C", "C", "C", "C", "C", "C", "C", "C", "C", "C", "C", "C", "C", "C", "C", "C", "C", "C", "C", "C", "C", "C", "C", "C", "C", "C", "C", "C", "C", "C", "C", "C", "C", "C", "C", "C", "C", "C", "C", "C", "C", "C", "C", "C", "C", "C", "C", "C", "C", "C", "C", "C", "C", "C", "C", "C", "C", "C", "C", "C", "C", "C", "C", "C", "C", "C", "C", "C", "C", "C", "C", "C", "C", "C", "C", "C", "C", "C", "C", "C", "C", "C", "C", "C", "C", "C", "C", "C", "C", "C", "C", "C", "C", "C", "C", "C", "C", "C", "C", "C", "C", "C", "C", "C", "C", "C", "C", "H", "H", "H", "H", "H", "H", "Ag", "Ag", "Ag", "Sc", "Ag", "Ag", "Ag", "Ag", "Sc", "Ag", "Ag", "Ag", "Ag", "Sc", "Ag", "Ag", "Ag", "Ag", "Sc", "Ag", "Ag", "Ag", "Ag", "Sc", "Ag", "Ag", "Ag", "H", "H", "H", "H", "H", "H", "C", "C", "C", "C", "C", "C", "C", "C", "C", "C", "C", "C", "C", "C", "C", "C", "C", "C", "C", "C", "C", "C", "C", "C", "C", "C", "C", "C", "C", "C", "C", "C", "C", "C", "C", "C", "C", "C", "C", "C", "C", "C", "C", "C", "C", "C", "C", "C", "C", "C", "C", "C", "C", "C", "C", "C", "C", "C", "C", "C", "C", "C", "C", "C", "C", "C", "C", "C", "C", "C", "C", "C", "C", "C", "C", "C", "C", "C", "C", "C", "C", "C", "C", "C", "C", "C", "C", "C", "C", "C", "C", "C", "C", "C", "C", "C", "C", "C", "C", "C", "C", "C", "C", "C", "C", "C", "C", "C", "C", "C", "C", "C", "C", "C", "C", "C", "C", "C", "C", "C", "C", "C", "C", "C", "C", "C", "C", "C", "C", "C", "C", "C", "H", "H", "H", "H", "H", "H", "Ag", "Ag", "Ag", "Sc", "Ag", "Ag", "Ag", "Ag", "Sc", "Ag", "Ag", "Ag", "Ag", "Sc", "Ag", "Ag", "Ag", "Ag", "Sc", "Ag", "Ag"], "cartesian_positions_angstrom": [[-2.888, -5.761, -14.198], [-1.244, -3.398, -13.683], [-4.651, -0.892, -13.432], [-5.378, -6.095, -12.848], [-3.785, -3.617, -12.469], [-2.193, -1.264, -12.084], [-6.317, -3.776, -9.843], [-3.738, -3.77, -9.836], [-3.744, -1.257, -9.824], [-3.758, -6.288, -9.838], [-6.296, -6.295, -9.826], [-1.281, -1.252, -9.818], [-6.738, -3.774, -8.833], [-3.312, -3.771, -8.823], [-3.321, -6.289, -8.833], [-6.734, -6.288, -8.823], [-3.315, -1.256, -8.815], [-1.704, -1.256, -8.802], [-6.382, -5.026, -8.014], [-1.349, -2.52, -8.009], [-3.674, 0.004, -8.012], [-3.677, -2.514, -8.014], [-3.677, -5.03, -8.022], [-1.348, 0.009, -8.012], [-2.511, 0.01, -7.025], [-2.514, -2.519, -7.026], [-2.514, -5.032, -7.032], [-5.027, -5.035, -7.205], [-5.028, -2.517, -7.202], [-7.552, -7.549, -7.026], [-2.514, -1.255, -6.186], [-2.512, -3.778, -6.175], [-5.031, -6.293, -6.278], [-5.032, -3.779, -6.278], [-2.514, -6.29, -6.178], [-5.03, -1.255, -6.279], [-3.782, -1.257, -5.342], [-1.242, -1.26, -5.342], [-3.783, -3.775, -5.34], [-1.242, -3.777, -5.339], [-3.782, -6.294, -5.339], [-6.28, -6.291, -5.34], [-3.791, -7.553, -4.449], [-3.787, 0.001, -4.449], [-6.28, -5.035, -4.448], [-1.249, -2.519, -4.45], [-3.791, -5.034, -4.45], [-3.786, -2.516, -4.451], [-5.036, -5.036, -3.561], [-5.036, -2.518, -3.561], [-2.518, -5.036, -3.561], [-2.518, -2.518, -3.561], [-2.518, 0.0, -3.561], [0.0, 0.0, -3.561], [-5.036, -3.777, -2.67], [-5.036, -1.259, -2.67], [-2.518, -3.777, -2.67], [-2.518, -1.259, -2.67], [-5.036, -6.294, -2.67], [-2.518, -6.294, -2.67], [-3.777, -6.294, -1.78], [-3.777, -3.777, -1.78], [-6.294, -6.294, -1.78], [-6.294, -3.777, -1.78], [-1.259, -1.259, -1.78], [-3.777, -1.259, -1.78], [-3.777, -5.036, -0.89], [-3.777, -2.518, -0.89], [-6.294, -5.036, -0.89], [-1.259, -2.518, -0.89], [-1.259, 0.0, -0.89], [-3.777, 0.0, -0.89], [-2.518, -7.553, 0.0], [-2.518, -5.036, 0.0], [-5.036, -7.553, 0.0], [-5.036, -5.036, 0.0], [-5.036, -2.518, 0.0], [-2.518, -2.518, 0.0], [-2.518, -6.294, 0.89], [-2.518, -3.777, 0.89], [-5.036, -6.294, 0.89], [-5.036, -3.777, 0.89], [-5.036, -1.259, 0.89], [-2.518, -1.259, 0.89], [-3.777, -1.259, 1.78], [-6.294, -6.294, 1.78], [-1.259, -1.259, 1.78], [-3.777, -6.294, 1.78], [-3.777, -3.777, 1.78], [-1.259, -3.777, 1.78], [-6.294, -7.553, 2.67], [-6.294, -5.036, 2.67], [-3.777, -7.553, 2.67], [-3.777, -5.036, 2.67], [-3.777, -2.518, 2.67], [-1.259, -2.518, 2.67], [-2.518, -2.518, 3.561], [-5.036, -7.553, 3.561], [-5.036, -2.518, 3.561], [-2.518, -7.553, 3.561], [-2.518, -5.036, 3.561], [-5.036, -5.036, 3.561], [-2.523, -1.259, 4.451], [-5.041, -6.294, 4.448], [-2.526, -6.298, 4.456], [-2.523, -3.776, 4.455], [-5.041, -3.778, 4.448], [-5.038, -1.256, 4.44], [-6.286, -6.296, 5.338], [-3.798, -6.298, 5.342], [-3.796, -3.78, 5.344], [-3.796, -1.258, 5.335], [-1.247, -1.258, 5.331], [-6.286, -3.783, 5.343], [-3.799, -5.041, 6.229], [-3.789, -2.516, 6.223], [-1.246, -2.516, 6.218], [-3.794, -7.558, 6.225], [-6.283, -7.555, 6.224], [-6.284, -5.041, 6.231], [-7.556, -7.557, 7.062], [-5.037, -2.52, 7.162], [-2.524, -5.045, 7.063], [-2.515, -2.518, 7.057], [-5.041, -5.042, 7.175], [-5.04, -7.555, 7.17], [-5.044, -1.261, 8.089], [-2.523, -6.302, 7.923], [-2.521, -3.779, 7.906], [-5.043, -3.776, 8.09], [-2.526, -1.259, 7.912], [-5.042, -6.299, 8.098], [-3.691, -1.264, 8.903], [-6.391, -6.3, 8.912], [-1.36, -1.264, 8.903], [-1.362, -3.771, 8.901], [-3.686, -3.783, 8.898], [-3.692, -6.3, 8.912], [-3.333, -2.525, 9.707], [-6.747, -7.556, 9.725], [-1.716, -5.033, 9.708], [-3.326, -7.556, 9.721], [-3.332, -5.037, 9.715], [-6.757, -2.52, 9.716], [-3.764, -2.531, 10.72], [-3.762, -7.557, 10.73], [-6.317, -7.553, 10.732], [-6.32, -5.028, 10.713], [-3.764, -5.037, 10.721], [-1.293, -2.519, 10.726], [-2.802, -2.494, 12.975], [-3.756, -7.681, 13.359], [-2.121, -5.23, 13.766], [-0.341, -2.868, 14.32], [-6.284, -7.924, 14.567], [-4.619, -5.559, 15.111], [-2.886, -3.151, 15.747], [-1.259, -0.725, 16.136], [-2.077, -5.891, 16.573], [-0.384, -3.505, 17.112], [-3.789, -1.044, 17.515], [-4.6, -6.215, 18.032], [-2.935, -3.801, 18.545], [-1.256, -1.386, 18.974], [-2.091, -6.535, 19.433], [-5.462, -4.123, 19.938], [-3.763, -1.73, 20.434], [-4.64, -6.832, 20.868], [-2.945, -4.453, 21.4], [-1.258, -2.048, 21.815], [-2.135, -7.192, 22.239], [-5.414, -13.304, -14.222], [-3.755, -10.938, -13.679], [-7.156, -8.446, -13.389], [-7.91, -13.638, -12.876], [-6.287, -11.178, -12.47], [-4.712, -8.828, -12.017], [-8.797, -11.327, -9.84], [-6.314, -11.326, -9.84], [-6.309, -8.81, -9.832], [-6.32, -13.841, -9.839], [-8.773, -13.845, -9.829], [-3.759, -8.808, -9.832], [-8.372, -11.33, -8.83], [-6.751, -11.329, -8.831], [-6.74, -13.841, -8.828], [-8.351, -13.844, -8.82], [-6.74, -8.808, -8.823], [-3.316, -8.81, -8.821], [-8.718, -12.589, -8.013], [-3.683, -10.068, -8.018], [-6.386, -7.55, -8.013], [-6.389, -10.072, -8.018], [-6.387, -12.583, -8.017], [-3.677, -7.549, -8.021], [-5.028, -7.546, -7.21], [-5.036, -10.071, -7.209], [-5.036, -12.584, -7.202], [-7.551, -12.589, -7.029], [-7.554, -10.069, -7.026], [-10.063, -15.102, -7.204], [-5.036, -8.808, -6.283], [-5.03, -11.325, -6.277], [-7.544, -13.843, -6.17], [-7.548, -11.33, -6.18], [-5.028, -13.841, -6.278], [-7.55, -8.809, -6.179], [-6.282, -8.811, -5.335], [-3.787, -8.813, -5.339], [-6.281, -11.328, -5.34], [-3.78, -11.331, -5.339], [-6.272, -13.846, -5.336], [-8.817, -13.849, -5.339], [-6.284, -15.106, -4.45], [-6.279, -7.548, -4.449], [-8.827, -12.591, -4.449], [-3.791, -10.072, -4.449], [-6.28, -12.586, -4.449], [-6.279, -10.072, -4.448], [-7.553, -12.589, -3.561], [-7.553, -10.071, -3.561], [-5.035, -12.589, -3.561], [-5.035, -10.071, -3.561], [-5.035, -7.553, -3.561], [-2.518, -7.553, -3.561], [-7.553, -11.33, -2.67], [-7.553, -8.812, -2.67], [-5.035, -11.33, -2.67], [-5.035, -8.812, -2.67], [-7.553, -13.848, -2.67], [-5.035, -13.848, -2.67], [-6.294, -13.848, -1.78], [-6.294, -11.33, -1.78], [-8.812, -13.848, -1.78], [-8.812, -11.33, -1.78], [-3.777, -8.812, -1.78], [-6.294, -8.812, -1.78], [-6.294, -12.589, -0.89], [-6.294, -10.071, -0.89], [-8.812, -12.589, -0.89], [-3.777, -10.071, -0.89], [-3.777, -7.553, -0.89], [-6.294, -7.553, -0.89], [-5.035, -15.106, 0.0], [-5.035, -12.589, 0.0], [-7.553, -15.106, 0.0], [-7.553, -12.589, 0.0], [-7.553, -10.071, 0.0], [-5.035, -10.071, 0.0], [-5.035, -13.848, 0.89], [-5.035, -11.33, 0.89], [-7.553, -13.848, 0.89], [-7.553, -11.33, 0.89], [-7.553, -8.812, 0.89], [-5.035, -8.812, 0.89], [-6.294, -8.812, 1.78], [-8.812, -13.848, 1.78], [-3.777, -8.812, 1.78], [-6.294, -13.848, 1.78], [-6.294, -11.33, 1.78], [-3.777, -11.33, 1.78], [-8.812, -15.106, 2.67], [-8.812, -12.589, 2.67], [-6.294, -15.106, 2.67], [-6.294, -12.589, 2.67], [-6.294, -10.071, 2.67], [-3.777, -10.071, 2.67], [-5.035, -10.071, 3.561], [-7.553, -15.106, 3.561], [-7.553, -10.071, 3.561], [-5.035, -15.106, 3.561], [-5.035, -12.589, 3.561], [-7.553, -12.589, 3.561], [-5.041, -8.813, 4.448], [-7.559, -13.847, 4.452], [-5.04, -13.85, 4.444], [-5.041, -11.329, 4.444], [-7.558, -11.33, 4.455], [-7.557, -8.808, 4.457], [-8.83, -13.85, 5.341], [-6.286, -13.85, 5.338], [-6.283, -11.328, 5.341], [-6.284, -8.817, 5.342], [-3.796, -8.818, 5.34], [-8.833, -11.33, 5.34], [-6.288, -12.59, 6.224], [-6.279, -10.073, 6.232], [-3.789, -10.074, 6.23], [-6.282, -15.11, 6.224], [-8.832, -15.11, 6.226], [-8.836, -12.59, 6.226], [-10.076, -15.108, 7.167], [-7.552, -10.069, 7.065], [-5.045, -12.591, 7.172], [-5.033, -10.075, 7.171], [-7.561, -12.596, 7.059], [-7.557, -15.109, 7.063], [-7.556, -8.811, 7.923], [-5.043, -13.852, 8.095], [-5.043, -11.333, 8.096], [-7.561, -11.335, 7.91], [-5.042, -8.816, 8.092], [-7.562, -13.854, 7.917], [-6.388, -8.812, 8.912], [-8.726, -13.854, 8.908], [-3.694, -8.808, 8.908], [-3.686, -11.339, 8.906], [-6.4, -11.338, 8.906], [-6.398, -13.853, 8.908], [-6.755, -10.076, 9.707], [-8.368, -15.113, 9.72], [-3.334, -12.596, 9.72], [-6.757, -15.113, 9.713], [-6.756, -12.593, 9.72], [-8.371, -10.073, 9.706], [-6.311, -10.074, 10.717], [-6.347, -15.117, 10.732], [-8.78, -15.112, 10.734], [-8.806, -12.586, 10.723], [-6.327, -12.586, 10.727], [-3.768, -10.072, 10.716], [-5.323, -10.039, 12.904], [-6.252, -15.242, 13.36], [-4.652, -12.774, 13.74], [-2.873, -10.421, 14.277], [-8.79, -15.464, 14.576], [-7.144, -13.101, 15.089], [-5.419, -10.69, 15.707], [-3.777, -8.285, 16.13], [-4.603, -13.428, 16.55], [-2.915, -11.046, 17.082], [-6.306, -8.601, 17.514], [-7.126, -13.756, 18.01], [-5.463, -11.342, 18.518], [-3.775, -8.939, 18.972], [-4.618, -14.076, 19.407], [-7.99, -11.664, 19.915], [-6.285, -9.278, 20.431], [-7.17, -14.373, 20.838], [-5.472, -11.99, 21.375], [-3.779, -9.593, 21.818], [-4.666, -14.731, 22.2]]}, "structure_relaxed_in_r2scan": {"lattice_angstrom": [[-5.035, 0.0, 0.0], [-5.035, -15.106, 0.0], [2.532, 1.039, 36.964]], "species": ["Ag", "Ag", "Sc", "Ag", "Ag", "Ag", "H", "H", "H", "H", "H", "H", "C", "C", "C", "C", "C", "C", "C", "C", "C", "C", "C", "C", "C", "C", "C", "C", "C", "C", "C", "C", "C", "C", "C", "C", "C", "C", "C", "C", "C", "C", "C", "C", "C", "C", "C", "C", "C", "C", "C", "C", "C", "C", "C", "C", "C", "C", "C", "C", "C", "C", "C", "C", "C", "C", "C", "C", "C", "C", "C", "C", "C", "C", "C", "C", "C", "C", "C", "C", "C", "C", "C", "C", "C", "C", "C", "C", "C", "C", "C", "C", "C", "C", "C", "C", "C", "C", "C", "C", "C", "C", "C", "C", "C", "C", "C", "C", "C", "C", "C", "C", "C", "C", "C", "C", "C", "C", "C", "C", "C", "C", "C", "C", "C", "C", "C", "C", "C", "C", "C", "C", "C", "C", "C", "C", "C", "C", "C", "C", "C", "C", "C", "C", "H", "H", "H", "H", "H", "H", "Ag", "Ag", "Ag", "Sc", "Ag", "Ag", "Ag", "Ag", "Sc", "Ag", "Ag", "Ag", "Ag", "Sc", "Ag", "Ag", "Ag", "Ag", "Sc", "Ag", "Ag", "Ag", "Ag", "Sc", "Ag", "Ag", "Ag", "H", "H", "H", "H", "H", "H", "C", "C", "C", "C", "C", "C", "C", "C", "C", "C", "C", "C", "C", "C", "C", "C", "C", "C", "C", "C", "C", "C", "C", "C", "C", "C", "C", "C", "C", "C", "C", "C", "C", "C", "C", "C", "C", "C", "C", "C", "C", "C", "C", "C", "C", "C", "C", "C", "C", "C", "C", "C", "C", "C", "C", "C", "C", "C", "C", "C", "C", "C", "C", "C", "C", "C", "C", "C", "C", "C", "C", "C", "C", "C", "C", "C", "C", "C", "C", "C", "C", "C", "C", "C", "C", "C", "C", "C", "C", "C", "C", "C", "C", "C", "C", "C", "C", "C", "C", "C", "C", "C", "C", "C", "C", "C", "C", "C", "C", "C", "C", "C", "C", "C", "C", "C", "C", "C", "C", "C", "C", "C", "C", "C", "C", "C", "C", "C", "C", "C", "C", "C", "H", "H", "H", "H", "H", "H", "Ag", "Ag", "Ag", "Sc", "Ag", "Ag", "Ag", "Ag", "Sc", "Ag", "Ag", "Ag", "Ag", "Sc", "Ag", "Ag", "Ag", "Ag", "Sc", "Ag", "Ag"], "cartesian_positions_angstrom": [[-2.921, -5.776, -14.159], [-1.278, -3.432, -13.675], [-4.669, -0.899, -13.44], [-5.416, -6.103, -12.827], [-3.835, -3.632, -12.456], [-2.21, -1.347, -12.065], [-6.316, -3.774, -9.842], [-3.757, -3.772, -9.836], [-3.762, -1.263, -9.831], [-3.751, -6.296, -9.835], [-6.314, -6.297, -9.84], [-1.262, -1.263, -9.833], [-6.741, -3.777, -8.833], [-3.327, -3.776, -8.825], [-3.325, -6.294, -8.826], [-6.741, -6.295, -8.83], [-3.329, -1.26, -8.822], [-1.704, -1.26, -8.823], [-6.385, -5.035, -8.022], [-1.348, -2.52, -8.019], [-3.687, -0.0, -8.016], [-3.688, -2.519, -8.015], [-3.685, -5.035, -8.019], [-1.348, 0.001, -8.02], [-2.516, -0.001, -7.028], [-2.516, -2.517, -7.027], [-2.516, -5.036, -7.03], [-5.036, -5.034, -7.215], [-5.037, -2.516, -7.212], [-7.552, -7.554, -7.029], [-2.516, -1.259, -6.177], [-2.518, -3.778, -6.179], [-5.035, -6.294, -6.29], [-5.037, -3.775, -6.289], [-2.518, -6.295, -6.18], [-5.034, -1.258, -6.287], [-3.789, -1.259, -5.342], [-1.243, -1.26, -5.341], [-3.792, -3.775, -5.341], [-1.246, -3.776, -5.34], [-3.79, -6.298, -5.341], [-6.281, -6.297, -5.342], [-3.79, -7.555, -4.449], [-3.791, -0.001, -4.45], [-6.281, -5.037, -4.452], [-1.244, -2.518, -4.45], [-3.79, -5.037, -4.453], [-3.791, -2.516, -4.451], [-5.036, -5.036, -3.561], [-5.036, -2.518, -3.561], [-2.518, -5.036, -3.561], [-2.518, -2.518, -3.561], [-2.518, 0.0, -3.561], [0.0, 0.0, -3.561], [-5.036, -3.777, -2.67], [-5.036, -1.259, -2.67], [-2.518, -3.777, -2.67], [-2.518, -1.259, -2.67], [-5.036, -6.294, -2.67], [-2.518, -6.294, -2.67], [-3.777, -6.294, -1.78], [-3.777, -3.777, -1.78], [-6.294, -6.294, -1.78], [-6.294, -3.777, -1.78], [-1.259, -1.259, -1.78], [-3.777, -1.259, -1.78], [-3.777, -5.036, -0.89], [-3.777, -2.518, -0.89], [-6.294, -5.036, -0.89], [-1.259, -2.518, -0.89], [-1.259, 0.0, -0.89], [-3.777, 0.0, -0.89], [-2.518, -7.553, 0.0], [-2.518, -5.036, 0.0], [-5.036, -7.553, 0.0], [-5.036, -5.036, 0.0], [-5.036, -2.518, 0.0], [-2.518, -2.518, 0.0], [-2.518, -6.294, 0.89], [-2.518, -3.777, 0.89], [-5.036, -6.294, 0.89], [-5.036, -3.777, 0.89], [-5.036, -1.259, 0.89], [-2.518, -1.259, 0.89], [-3.777, -1.259, 1.78], [-6.294, -6.294, 1.78], [-1.259, -1.259, 1.78], [-3.777, -6.294, 1.78], [-3.777, -3.777, 1.78], [-1.259, -3.777, 1.78], [-6.294, -7.553, 2.67], [-6.294, -5.036, 2.67], [-3.777, -7.553, 2.67], [-3.777, -5.036, 2.67], [-3.777, -2.518, 2.67], [-1.259, -2.518, 2.67], [-2.518, -2.518, 3.561], [-5.036, -7.553, 3.561], [-5.036, -2.518, 3.561], [-2.518, -7.553, 3.561], [-2.518, -5.036, 3.561], [-5.036, -5.036, 3.561], [-2.517, -1.259, 4.459], [-5.036, -6.296, 4.448], [-2.518, -6.293, 4.456], [-2.518, -3.777, 4.455], [-5.035, -3.776, 4.444], [-5.034, -1.26, 4.448], [-6.28, -6.293, 5.344], [-3.791, -6.292, 5.343], [-3.792, -3.778, 5.338], [-3.791, -1.258, 5.346], [-1.243, -1.258, 5.345], [-6.279, -3.778, 5.337], [-3.79, -5.033, 6.232], [-3.791, -2.522, 6.231], [-1.243, -2.521, 6.23], [-3.791, -7.554, 6.23], [-6.278, -7.554, 6.23], [-6.281, -5.033, 6.232], [-7.552, -7.552, 7.069], [-5.035, -2.52, 7.178], [-2.518, -5.036, 7.068], [-2.516, -2.521, 7.067], [-5.035, -5.033, 7.177], [-5.035, -7.553, 7.178], [-5.035, -1.26, 8.102], [-2.517, -6.293, 7.921], [-2.518, -3.78, 7.922], [-5.035, -3.777, 8.105], [-2.517, -1.258, 7.916], [-5.033, -6.292, 8.104], [-3.687, -1.257, 8.91], [-6.383, -6.294, 8.912], [-1.348, -1.258, 8.91], [-1.347, -3.777, 8.914], [-3.688, -3.779, 8.914], [-3.685, -6.292, 8.913], [-3.33, -2.517, 9.717], [-6.742, -7.552, 9.724], [-1.707, -5.037, 9.724], [-3.327, -7.551, 9.722], [-3.329, -5.036, 9.726], [-6.742, -2.517, 9.719], [-3.77, -2.513, 10.727], [-3.756, -7.556, 10.734], [-6.32, -7.556, 10.734], [-6.314, -5.034, 10.733], [-3.756, -5.033, 10.735], [-1.275, -2.512, 10.729], [-2.803, -2.437, 12.971], [-3.702, -7.704, 13.362], [-2.108, -5.239, 13.745], [-0.345, -2.887, 14.347], [-6.256, -7.914, 14.579], [-4.606, -5.567, 15.074], [-2.878, -3.172, 15.705], [-1.262, -0.725, 16.118], [-2.07, -5.892, 16.531], [-0.372, -3.518, 17.099], [-3.783, -1.052, 17.474], [-4.586, -6.206, 17.988], [-2.93, -3.786, 18.503], [-1.242, -1.375, 18.937], [-2.066, -6.522, 19.378], [-5.446, -4.101, 19.892], [-3.736, -1.698, 20.4], [-4.623, -6.789, 20.785], [-2.927, -4.418, 21.348], [-1.221, -2.024, 21.756], [-2.115, -7.135, 22.181], [-5.444, -13.326, -14.165], [-3.793, -10.979, -13.671], [-7.18, -8.452, -13.423], [-7.942, -13.652, -12.836], [-6.346, -11.189, -12.455], [-4.731, -8.908, -12.039], [-8.788, -11.324, -9.836], [-6.315, -11.325, -9.839], [-6.319, -8.816, -9.844], [-6.308, -13.848, -9.839], [-8.794, -13.848, -9.835], [-3.754, -8.815, -9.84], [-8.365, -11.329, -8.826], [-6.746, -11.33, -8.828], [-6.74, -13.848, -8.832], [-8.364, -13.848, -8.827], [-6.743, -8.812, -8.83], [-3.326, -8.812, -8.823], [-8.722, -12.589, -8.019], [-3.688, -10.07, -8.018], [-6.385, -7.554, -8.023], [-6.386, -10.071, -8.022], [-6.386, -12.589, -8.023], [-3.687, -7.553, -8.02], [-5.037, -7.555, -7.213], [-5.039, -10.067, -7.213], [-5.038, -12.589, -7.215], [-7.553, -12.589, -7.03], [-7.553, -10.069, -7.028], [-10.072, -15.108, -7.213], [-5.035, -8.811, -6.285], [-5.036, -11.328, -6.29], [-7.551, -13.847, -6.18], [-7.554, -11.33, -6.18], [-5.034, -13.848, -6.29], [-7.553, -8.811, -6.174], [-6.279, -8.812, -5.339], [-3.791, -8.812, -5.339], [-6.282, -11.327, -5.342], [-3.791, -11.328, -5.341], [-6.278, -13.848, -5.34], [-8.824, -13.849, -5.341], [-6.28, -15.108, -4.451], [-6.28, -7.554, -4.45], [-8.825, -12.588, -4.452], [-3.79, -10.07, -4.45], [-6.281, -12.587, -4.453], [-6.281, -10.07, -4.45], [-7.553, -12.589, -3.561], [-7.553, -10.071, -3.561], [-5.035, -12.589, -3.561], [-5.035, -10.071, -3.561], [-5.035, -7.553, -3.561], [-2.518, -7.553, -3.561], [-7.553, -11.33, -2.67], [-7.553, -8.812, -2.67], [-5.035, -11.33, -2.67], [-5.035, -8.812, -2.67], [-7.553, -13.848, -2.67], [-5.035, -13.848, -2.67], [-6.294, -13.848, -1.78], [-6.294, -11.33, -1.78], [-8.812, -13.848, -1.78], [-8.812, -11.33, -1.78], [-3.777, -8.812, -1.78], [-6.294, -8.812, -1.78], [-6.294, -12.589, -0.89], [-6.294, -10.071, -0.89], [-8.812, -12.589, -0.89], [-3.777, -10.071, -0.89], [-3.777, -7.553, -0.89], [-6.294, -7.553, -0.89], [-5.035, -15.106, 0.0], [-5.035, -12.589, 0.0], [-7.553, -15.106, 0.0], [-7.553, -12.589, 0.0], [-7.553, -10.071, 0.0], [-5.035, -10.071, 0.0], [-5.035, -13.848, 0.89], [-5.035, -11.33, 0.89], [-7.553, -13.848, 0.89], [-7.553, -11.33, 0.89], [-7.553, -8.812, 0.89], [-5.035, -8.812, 0.89], [-6.294, -8.812, 1.78], [-8.812, -13.848, 1.78], [-3.777, -8.812, 1.78], [-6.294, -13.848, 1.78], [-6.294, -11.33, 1.78], [-3.777, -11.33, 1.78], [-8.812, -15.106, 2.67], [-8.812, -12.589, 2.67], [-6.294, -15.106, 2.67], [-6.294, -12.589, 2.67], [-6.294, -10.071, 2.67], [-3.777, -10.071, 2.67], [-5.035, -10.071, 3.561], [-7.553, -15.106, 3.561], [-7.553, -10.071, 3.561], [-5.035, -15.106, 3.561], [-5.035, -12.589, 3.561], [-7.553, -12.589, 3.561], [-5.035, -8.811, 4.446], [-7.552, -13.847, 4.457], [-5.035, -13.846, 4.445], [-5.036, -11.331, 4.447], [-7.553, -11.33, 4.455], [-7.553, -8.813, 4.456], [-8.826, -13.849, 5.34], [-6.278, -13.848, 5.34], [-6.28, -11.33, 5.341], [-6.279, -8.814, 5.341], [-3.791, -8.813, 5.341], [-8.826, -11.329, 5.341], [-6.279, -12.589, 6.23], [-6.28, -10.072, 6.232], [-3.789, -10.071, 6.231], [-6.277, -15.104, 6.233], [-8.826, -15.104, 6.233], [-8.826, -12.59, 6.229], [-10.07, -15.105, 7.18], [-7.552, -10.072, 7.069], [-5.035, -12.589, 7.177], [-5.034, -10.072, 7.178], [-7.553, -12.587, 7.067], [-7.552, -15.104, 7.068], [-7.552, -8.813, 7.92], [-5.034, -13.846, 8.106], [-5.035, -11.331, 8.103], [-7.554, -11.33, 7.92], [-5.034, -8.812, 8.104], [-7.553, -13.846, 7.922], [-6.384, -8.811, 8.912], [-8.721, -13.846, 8.917], [-3.685, -8.81, 8.913], [-3.686, -11.33, 8.911], [-6.384, -11.331, 8.91], [-6.383, -13.846, 8.916], [-6.744, -10.072, 9.714], [-8.365, -15.107, 9.724], [-3.329, -12.586, 9.726], [-6.742, -15.107, 9.721], [-6.742, -12.586, 9.727], [-8.362, -10.072, 9.717], [-6.317, -10.068, 10.731], [-6.307, -15.107, 10.73], [-8.791, -15.107, 10.732], [-8.791, -12.589, 10.736], [-6.317, -12.59, 10.736], [-3.75, -10.067, 10.731], [-5.319, -9.984, 12.945], [-6.212, -15.261, 13.365], [-4.633, -12.789, 13.736], [-2.87, -10.44, 14.331], [-8.77, -15.461, 14.584], [-7.128, -13.116, 15.068], [-5.403, -10.719, 15.692], [-3.779, -8.28, 16.116], [-4.592, -13.438, 16.526], [-2.895, -11.066, 17.088], [-6.298, -8.607, 17.473], [-7.108, -13.754, 17.981], [-5.453, -11.334, 18.496], [-3.76, -8.928, 18.936], [-4.589, -14.07, 19.371], [-7.968, -11.65, 19.885], [-6.256, -9.249, 20.4], [-7.147, -14.337, 20.774], [-5.448, -11.964, 21.343], [-3.741, -9.574, 21.757], [-4.64, -14.683, 22.168]]}}], "notes_on_the_results": {"notes": ["at hole barriers under 0.59 eV the Fermi level is inside r²SCAN's own valence band, whose holes may hold the barrier up", "the search could add or remove atoms at the chemical potentials given, as if from a reservoir, and the interface energy includes what that gained; had the two crystals been their only source, with pure elements left over, the same cells would give 1.43 J/m², or less if those elements reacted in turn"]}, "run_times": ["structure search with the learned potential PET-MAD, 5 runs (162 to 214 atoms): 957 to 2,213 s each on 16 vCPUs (AMD EPYC, Intel Xeon).", "r²SCAN relaxation in our DFT code, 4 runs (162 to 214 atoms): 165 to 544 s each on 16 vCPUs (AMD EPYC).", "r²SCAN single point in our DFT code, 2 runs (214 atoms): 695 to 1,133 s each on 16 vCPUs (AMD EPYC).", "relaxation with the learned potential PET-MAD, 2 runs (324 to 342 atoms): 70 to 256 s each on 16 vCPUs (Intel Xeon).", "r²SCAN relaxation in our DFT code, 2 runs (324 to 342 atoms): 1,558 to 2,918 s each on 16 vCPUs (Intel Xeon).", "r²SCAN single point in our DFT code, 2 runs (324 to 342 atoms): 807 to 946 s each on 16 vCPUs (Intel Xeon)."]}